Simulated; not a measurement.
{"material": "Sc in hcp Co at 850 K", "family": "solutes at the grain boundaries of liners, plugs and other chip metals", "design": {"metal": "hcp Co", "solute": "Sc", "kelvin": 850}, "subject": "A solute's segregation to high-angle grain boundaries of a metal", "method": "The DFT code: r²SCAN with PAW at 420 eV and Gaussian smearing of 0.2 eV, extrapolated to none, with spin where the host is Co, and a starting spin on solutes that may keep one. One solute lies in a crystal of 96 to 128 atoms, or at one of three high-angle boundaries in a periodic bicrystal of 80 to 112. The learned potential PET-OMat (or PET-MAD, for Ti, and for O and F in Co, Mo and W) picks up to four sites at each, and DFT relaxes them. The boundaries' widths, the harmonic vibrations and the thermal expansion come from such a potential. White and Coghlan's isotherm combines the sites. Each energy is corrected, from DFT's stress, for the strain that the cell would release if the grain could swell or the boundary widen. The boundary's stiffness is the potential's.", "check_against_measurements": {"summary": "No usable free energy of one solute was found measured in any of these metals, so the checks are on others. On fourteen pairs in Cu, Ni, Al, Pt and Nb, the change between two solutes was 0.28 eV off, against 0.46 for predicting no change, and on ten in Fe it was 0.55 against 0.35, mostly since P and S were 1.1 and 0.7 eV too strong, with nearly every large change in the right direction. The measured values were about 0.6 of ours, so the error grows with the strength. Four pairs in hcp metals were checked, which is too few for a verdict. Ca and Y in Mg (−0.37 and −0.25 eV) were near the −0.32 and −0.27 that we derived from single boundaries' profiles (Mouhib 2024, whose own value from the peak is about −0.16, and Robson 2016). Co and Cr in Zr were too strong by 1.2 and 0.5 eV, against tracer diffusion's −0.07 and 0 (Corvalán Moya 2007), and the cause is unchecked. In an as-grown Ru film, which needn't be at equilibrium, one impurity that segregates in our calculation wasn't enriched at the boundaries (Wang and co-workers). Nothing checks the deepest site or the added volume, and the clean boundaries' energies, which the reports print, failed a check against hot metals, by threefold in W and Mo.", "properties": {"free energy of segregation to the boundaries": {"bar": "unchecked", "least_change_taken_as_resolved": "0.7 eV"}}, "failed": {"a clean boundary's energy": "an error in a change of 0.60 in the logarithm, against a bar of 0.30 and 0.50 for predicting no change"}}, "limits": "Three ordered boundaries stand for a polycrystal's. The sites fill independently, so solutes neither attract nor repel one another, beyond their own images 5 to 10 Å away. Whether the solute would dissolve or precipitate isn't tested. A site is set aside if the boundary rebuilds around it and stays so without the solute. In the small cell one grain can slide about 1 Å towards a solute. Such sites are kept, and their number is rough. A solute with no preference comes out near −0.05 eV, since the sites that are counted can make several monolayers. The boundaries in Ti, hcp Co and Au include twins or other boundaries of low energy, since some that are more general rebuild in the potential. r²SCAN in the DFT code gives hcp Co a fault of −75 mJ/m², against a measured 27 (Korner 1983), and magnetises Pd, which is held nonmagnetic here. The causes are unchecked. A solute with spin starts from one state in each cell, and no lower one is sought. In test cells of non-magnetic metals, of which only Cu's had a grain boundary, other starts lowered none by more than 0.13 eV, except Co in Au (0.7 eV). At the twist boundaries of Ti and hcp Co, the k-mesh lacks some of the cell's symmetry along its long axis, which the DFT code may warn of. The effect wasn't measured.", "values": [{"property": "volume that one dissolved atom adds", "value": 8.65, "unit": "Å³"}, {"property": "free energy of segregation to the boundaries", "value": -0.581, "unit": "eV"}, {"property": "segregation energy at the deepest site that was calculated", "value": -0.637, "unit": "eV"}], "free_energy_of_segregation_eV_by_kelvin": {"400": -0.547, "500": -0.552, "600": -0.559, "700": -0.567, "800": -0.576, "900": -0.586}, "report": "Co is hcp here, with a = 2.471 Å, c = 4.017 Å and a bulk modulus of 233 GPa, and is ferromagnetic, with 1.88 µB an atom.\nIn the grain, Sc (in place of one Co, 12 neighbours at 2.56–2.59 Å and the next at 3.44, -0.4 µB) changes the volume by +8.65 Å³, or +81% of one Co atom's. The learned potential PET-OMat relaxed that cell, and r²SCAN relaxed it further.\nThe energy to move one Sc from the grain to each site, without vibrations, so that a negative one attracts it. The learned potential PET-OMat picked and first relaxed these sites, and r²SCAN in the DFT code relaxed them further wherever its forces asked for that. A site's number names a place in that clean boundary, and is the same for every solute in this metal. Its count can take in other sites that are nearly alike.\n  (11-22) twin, clean 0.46 J/m² at 0 K:\n    -0.52 eV, counted as 19.8 sites/nm² (in place of one Co, 0.3 Å from site 1, with like sites only 2.31 Å apart, 11 neighbours at 2.45–2.72 Å and the next at 3.00, -0.3 µB)\n    -0.52 eV, counted as 9.9 sites/nm² (in place of one Co, 0.1 Å from site 3, with like sites only 2.48 Å apart, 12 neighbours at 2.56–2.70 Å and the next at 3.29, -0.4 µB)\n    -0.41 eV, counted as 29.7 sites/nm² (in place of one Co, 0.1 Å from site 2, with like sites only 2.46 Å apart, 12 neighbours at 2.51–2.74 Å and the next at 3.33, -0.3 µB)\n    Sites set aside, since the metal stayed rebuilt in the potential once the solute was gone: 2.\n  (10-13) twin, clean 0.31 J/m² at 0 K:\n    -0.64 eV, counted as 5.3 sites/nm² (in place of one Co, 0.1 Å from site 4, with like sites only 2.47 Å apart, 12 neighbours at 2.54–2.70 Å and the next at 3.37, -0.4 µB)\n    -0.31 eV, counted as 10.7 sites/nm² (in place of one Co, 0.1 Å from site 7, with like sites only 2.45 Å apart, 12 neighbours at 2.52–2.66 Å and the next at 3.36, -0.3 µB)\n    -0.27 eV, counted as 10.7 sites/nm² (in place of one Co, 0.2 Å from site 1, with like sites only 2.33 Å apart, 11 neighbours at 2.44–2.66 Å and the next at 3.27, -0.3 µB)\n  Σ7(0001) twist, clean 0.39 J/m² at 0 K:\n    -0.61 eV, counted as 8.1 sites/nm² (in place of one Co, 0.4 Å from site 1, with like sites only 2.26 Å apart, 10 neighbours at 2.38–2.68 Å and the next at 3.09, -0.3 µB)\n    Sites set aside, since the metal stayed rebuilt in the potential once the solute was gone: 1.\nTo the three boundaries together, at 850 K and a quarter of a monolayer, the free energy of segregation is -0.58 eV. It would be -0.54 without the vibrations and thermal expansion, which are the learned potential's, on the structures that it relaxed.", "cells": [{"cell": "clean grain", "dft_version": "0.2.0", "k_mesh": [7, 7, 5], "energy_eV": -492626.2541884353, "stress_GPa": [[-0.0817, 0.0, -0.0], [0.0, -0.0817, -0.0], [-0.0, -0.0, -0.3744]], "total_site_moment_bohr_magnetons": 180.86, "start_made_by": "the ideal lattice", "start_angstrom": {"symbols": ["Co", "Co", "Co", "Co", "Co", "Co", "Co", "Co", "Co", "Co", "Co", "Co", "Co", "Co", "Co", "Co", "Co", "Co", "Co", "Co", "Co", "Co", "Co", "Co", "Co", "Co", "Co", "Co", "Co", "Co", "Co", "Co", "Co", "Co", "Co", "Co", "Co", "Co", "Co", "Co", "Co", "Co", "Co", "Co", "Co", "Co", "Co", "Co", "Co", "Co", "Co", "Co", "Co", "Co", "Co", "Co", "Co", "Co", "Co", "Co", "Co", "Co", "Co", "Co", "Co", "Co", "Co", "Co", "Co", "Co", "Co", "Co", "Co", "Co", "Co", "Co", "Co", "Co", "Co", "Co", "Co", "Co", "Co", "Co", "Co", "Co", "Co", "Co", "Co", "Co", "Co", "Co", "Co", "Co", "Co", "Co"], "cell": [[9.8848, 0.0, 0.0], [-4.9424, 8.560488, 0.0], [0.0, 0.0, 12.0507]], "positions": [[0.0, 0.0, 0.0], [0.0, 1.426748, 2.00845], [0.0, 0.0, 4.0169], [0.0, 1.426748, 6.02535], [0.0, 0.0, 8.0338], [0.0, 1.426748, 10.04225], [-1.2356, 2.140122, 0.0], [-1.2356, 3.56687, 2.00845], [-1.2356, 2.140122, 4.0169], [-1.2356, 3.56687, 6.02535], [-1.2356, 2.140122, 8.0338], [-1.2356, 3.56687, 10.04225], [-2.4712, 4.280244, 0.0], [-2.4712, 5.706992, 2.00845], [-2.4712, 4.280244, 4.0169], [-2.4712, 5.706992, 6.02535], [-2.4712, 4.280244, 8.0338], [-2.4712, 5.706992, 10.04225], [-3.7068, 6.420366, 0.0], [-3.7068, 7.847114, 2.00845], [-3.7068, 6.420366, 4.0169], [-3.7068, 7.847114, 6.02535], [-3.7068, 6.420366, 8.0338], [-3.7068, 7.847114, 10.04225], [2.4712, 0.0, 0.0], [2.4712, 1.426748, 2.00845], [2.4712, 0.0, 4.0169], [2.4712, 1.426748, 6.02535], [2.4712, 0.0, 8.0338], [2.4712, 1.426748, 10.04225], [1.2356, 2.140122, 0.0], [1.2356, 3.56687, 2.00845], [1.2356, 2.140122, 4.0169], [1.2356, 3.56687, 6.02535], [1.2356, 2.140122, 8.0338], [1.2356, 3.56687, 10.04225], [0.0, 4.280244, 0.0], [0.0, 5.706992, 2.00845], [0.0, 4.280244, 4.0169], [0.0, 5.706992, 6.02535], [0.0, 4.280244, 8.0338], [0.0, 5.706992, 10.04225], [-1.2356, 6.420366, 0.0], [-1.2356, 7.847114, 2.00845], [-1.2356, 6.420366, 4.0169], [-1.2356, 7.847114, 6.02535], [-1.2356, 6.420366, 8.0338], [-1.2356, 7.847114, 10.04225], [4.9424, 0.0, 0.0], [4.9424, 1.426748, 2.00845], [4.9424, 0.0, 4.0169], [4.9424, 1.426748, 6.02535], [4.9424, 0.0, 8.0338], [4.9424, 1.426748, 10.04225], [3.7068, 2.140122, 0.0], [3.7068, 3.56687, 2.00845], [3.7068, 2.140122, 4.0169], [3.7068, 3.56687, 6.02535], [3.7068, 2.140122, 8.0338], [3.7068, 3.56687, 10.04225], [2.4712, 4.280244, 0.0], [2.4712, 5.706992, 2.00845], [2.4712, 4.280244, 4.0169], [2.4712, 5.706992, 6.02535], [2.4712, 4.280244, 8.0338], [2.4712, 5.706992, 10.04225], [1.2356, 6.420366, 0.0], [1.2356, 7.847114, 2.00845], [1.2356, 6.420366, 4.0169], [1.2356, 7.847114, 6.02535], [1.2356, 6.420366, 8.0338], [1.2356, 7.847114, 10.04225], [7.4136, 0.0, 0.0], [7.4136, 1.426748, 2.00845], [7.4136, 0.0, 4.0169], [7.4136, 1.426748, 6.02535], [7.4136, 0.0, 8.0338], [7.4136, 1.426748, 10.04225], [6.178, 2.140122, 0.0], [6.178, 3.56687, 2.00845], [6.178, 2.140122, 4.0169], [6.178, 3.56687, 6.02535], [6.178, 2.140122, 8.0338], [6.178, 3.56687, 10.04225], [4.9424, 4.280244, 0.0], [4.9424, 5.706992, 2.00845], [4.9424, 4.280244, 4.0169], [4.9424, 5.706992, 6.02535], [4.9424, 4.280244, 8.0338], [4.9424, 5.706992, 10.04225], [3.7068, 6.420366, 0.0], [3.7068, 7.847114, 2.00845], [3.7068, 6.420366, 4.0169], [3.7068, 7.847114, 6.02535], [3.7068, 6.420366, 8.0338], [3.7068, 7.847114, 10.04225]]}, "relaxed_by_dft_angstrom": {"symbols": ["Co", "Co", "Co", "Co", "Co", "Co", "Co", "Co", "Co", "Co", "Co", "Co", "Co", "Co", "Co", "Co", "Co", "Co", "Co", "Co", "Co", "Co", "Co", "Co", "Co", "Co", "Co", "Co", "Co", "Co", "Co", "Co", "Co", "Co", "Co", "Co", "Co", "Co", "Co", "Co", "Co", "Co", "Co", "Co", "Co", "Co", "Co", "Co", "Co", "Co", "Co", "Co", "Co", "Co", "Co", "Co", "Co", "Co", "Co", "Co", "Co", "Co", "Co", "Co", "Co", "Co", "Co", "Co", "Co", "Co", "Co", "Co", "Co", "Co", "Co", "Co", "Co", "Co", "Co", "Co", "Co", "Co", "Co", "Co", "Co", "Co", "Co", "Co", "Co", "Co", "Co", "Co", "Co", "Co", "Co", "Co"], "cell": [[9.8848, 0.0, 0.0], [-4.9424, 8.560488, 0.0], [0.0, 0.0, 12.0507]], "positions": [[-0.0, 0.0, -0.0], [-0.0, 1.426748, 2.00845], [-0.0, 0.0, 4.0169], [-0.0, 1.426748, 6.02535], [-0.0, 0.0, 8.0338], [-0.0, 1.426748, 10.04225], [-1.2356, 2.140122, -0.0], [-1.2356, 3.56687, 2.00845], [-1.2356, 2.140122, 4.0169], [-1.2356, 3.56687, 6.02535], [-1.2356, 2.140122, 8.0338], [-1.2356, 3.56687, 10.04225], [-2.4712, 4.280244, -0.0], [-2.4712, 5.706992, 2.00845], [-2.4712, 4.280244, 4.0169], [-2.4712, 5.706992, 6.02535], [-2.4712, 4.280244, 8.0338], [-2.4712, 5.706992, 10.04225], [-3.7068, 6.420366, -0.0], [-3.7068, 7.847114, 2.00845], [-3.7068, 6.420366, 4.0169], [-3.7068, 7.847114, 6.02535], [-3.7068, 6.420366, 8.0338], [-3.7068, 7.847114, 10.04225], [2.4712, 0.0, -0.0], [2.4712, 1.426748, 2.00845], [2.4712, 0.0, 4.0169], [2.4712, 1.426748, 6.02535], [2.4712, 0.0, 8.0338], [2.4712, 1.426748, 10.04225], [1.2356, 2.140122, -0.0], [1.2356, 3.56687, 2.00845], [1.2356, 2.140122, 4.0169], [1.2356, 3.56687, 6.02535], [1.2356, 2.140122, 8.0338], [1.2356, 3.56687, 10.04225], [-0.0, 4.280244, -0.0], [-0.0, 5.706992, 2.00845], [-0.0, 4.280244, 4.0169], [-0.0, 5.706992, 6.02535], [-0.0, 4.280244, 8.0338], [-0.0, 5.706992, 10.04225], [-1.2356, 6.420366, -0.0], [-1.2356, 7.847114, 2.00845], [-1.2356, 6.420366, 4.0169], [-1.2356, 7.847114, 6.02535], [-1.2356, 6.420366, 8.0338], [-1.2356, 7.847114, 10.04225], [4.9424, 0.0, -0.0], [4.9424, 1.426748, 2.00845], [4.9424, 0.0, 4.0169], [4.9424, 1.426748, 6.02535], [4.9424, 0.0, 8.0338], [4.9424, 1.426748, 10.04225], [3.7068, 2.140122, -0.0], [3.7068, 3.56687, 2.00845], [3.7068, 2.140122, 4.0169], [3.7068, 3.56687, 6.02535], [3.7068, 2.140122, 8.0338], [3.7068, 3.56687, 10.04225], [2.4712, 4.280244, -0.0], [2.4712, 5.706992, 2.00845], [2.4712, 4.280244, 4.0169], [2.4712, 5.706992, 6.02535], [2.4712, 4.280244, 8.0338], [2.4712, 5.706992, 10.04225], [1.2356, 6.420366, -0.0], [1.2356, 7.847114, 2.00845], [1.2356, 6.420366, 4.0169], [1.2356, 7.847114, 6.02535], [1.2356, 6.420366, 8.0338], [1.2356, 7.847114, 10.04225], [7.4136, 0.0, -0.0], [7.4136, 1.426748, 2.00845], [7.4136, 0.0, 4.0169], [7.4136, 1.426748, 6.02535], [7.4136, 0.0, 8.0338], [7.4136, 1.426748, 10.04225], [6.178, 2.140122, -0.0], [6.178, 3.56687, 2.00845], [6.178, 2.140122, 4.0169], [6.178, 3.56687, 6.02535], [6.178, 2.140122, 8.0338], [6.178, 3.56687, 10.04225], [4.9424, 4.280244, -0.0], [4.9424, 5.706992, 2.00845], [4.9424, 4.280244, 4.0169], [4.9424, 5.706992, 6.02535], [4.9424, 4.280244, 8.0338], [4.9424, 5.706992, 10.04225], [3.7068, 6.420366, -0.0], [3.7068, 7.847114, 2.00845], [3.7068, 6.420366, 4.0169], [3.7068, 7.847114, 6.02535], [3.7068, 6.420366, 8.0338], [3.7068, 7.847114, 10.04225]]}}, {"cell": "grain with one Sc", "site": "in place of one Co, 12 neighbours at 2.56–2.59 Å and the next at 3.44, -0.4 µB", "energy_from_the_grain_eV": 0.0, "dft_version": "0.2.0", "k_mesh": [7, 7, 5], "energy_eV": -489634.7561430303, "stress_GPa": [[-1.905, -0.0, -0.0], [-0.0, -1.905, -0.0], [-0.0, -0.0, -2.6473]], "total_site_moment_bohr_magnetons": 177.44, "start_made_by": "relaxation in the learned potential PET-OMat", "start_angstrom": {"symbols": ["Sc", "Co", "Co", "Co", "Co", "Co", "Co", "Co", "Co", "Co", "Co", "Co", "Co", "Co", "Co", "Co", "Co", "Co", "Co", "Co", "Co", "Co", "Co", "Co", "Co", "Co", "Co", "Co", "Co", "Co", "Co", "Co", "Co", "Co", "Co", "Co", "Co", "Co", "Co", "Co", "Co", "Co", "Co", "Co", "Co", "Co", "Co", "Co", "Co", "Co", "Co", "Co", "Co", "Co", "Co", "Co", "Co", "Co", "Co", "Co", "Co", "Co", "Co", "Co", "Co", "Co", "Co", "Co", "Co", "Co", "Co", "Co", "Co", "Co", "Co", "Co", "Co", "Co", "Co", "Co", "Co", "Co", "Co", "Co", "Co", "Co", "Co", "Co", "Co", "Co", "Co", "Co", "Co", "Co", "Co", "Co"], "cell": [[9.8848, 0.0, 0.0], [-4.9424, 8.560488, 0.0], [0.0, 0.0, 12.0507]], "positions": [[0.000944, 0.003896, 0.004883], [0.000944, 1.481721, 2.108502], [0.000944, 0.003896, 4.03008], [0.000944, 1.432728, 6.030233], [0.000944, 0.003896, 8.030387], [0.000944, 1.481721, 9.951965], [-1.265801, 2.222523, 0.004883], [-1.23535, 3.5798, 2.026873], [-1.246913, 2.149584, 4.041875], [-1.23402, 3.575871, 6.030233], [-1.246913, 2.149584, 8.018591], [-1.23535, 3.5798, 10.033593], [-2.464621, 4.287394, 0.004883], [-2.46278, 5.705771, 2.026873], [-2.472344, 4.282935, 4.027786], [-2.465518, 5.708887, 6.030233], [-2.472344, 4.282935, 8.03268], [-2.46278, 5.705771, 10.033593], [-3.653442, 6.358038, 0.004883], [-3.661623, 7.825472, 2.108502], [-3.707165, 6.410864, 4.041875], [-3.704052, 7.849969, 6.030233], [-3.707165, 6.410864, 8.018591], [-3.661623, 7.825472, 9.951965], [2.555703, -0.008384, 0.004883], [2.44979, 1.417738, 1.989121], [2.483093, 0.011729, 4.041875], [2.477884, 1.433959, 6.030233], [2.483093, 0.011729, 8.018591], [2.44979, 1.417738, 10.071346], [1.267689, 2.222523, 0.004883], [1.237238, 3.5798, 2.026873], [1.248801, 2.149584, 4.041875], [1.235909, 3.575871, 6.030233], [1.248801, 2.149584, 8.018591], [1.237238, 3.5798, 10.033593], [0.000944, 4.294126, 0.004883], [0.000944, 5.710888, 2.019431], [0.000944, 4.285039, 4.026855], [0.000944, 5.710888, 6.030233], [0.000944, 4.285039, 8.033611], [0.000944, 5.710888, 10.041035], [-1.226008, 6.41927, 0.004883], [-1.226486, 7.847094, 2.026873], [-1.233878, 6.423813, 4.026855], [-1.230553, 7.847908, 6.030233], [-1.233878, 6.423813, 8.033611], [-1.226486, 7.847094, 10.033593], [4.943344, -0.00261, 0.004883], [4.943344, 1.428667, 2.014109], [4.943344, 0.006307, 4.027786], [4.943344, 1.433849, 6.030233], [4.943344, 0.006307, 8.03268], [4.943344, 1.428667, 10.046358], [3.713406, 2.147288, 0.004883], [3.706032, 3.571755, 2.014109], [3.707815, 2.144059, 4.012456], [3.71052, 3.569164, 6.030233], [3.707815, 2.144059, 8.04801], [3.706032, 3.571755, 10.046358], [2.466509, 4.287394, 0.004883], [2.464668, 5.705771, 2.026873], [2.474232, 4.282935, 4.027786], [2.467406, 5.708887, 6.030233], [2.474232, 4.282935, 8.03268], [2.464668, 5.705771, 10.033593], [1.227896, 6.41927, 0.004883], [1.228374, 7.847094, 2.026873], [1.235766, 6.423813, 4.026855], [1.232441, 7.847908, 6.030233], [1.235766, 6.423813, 8.033611], [1.228374, 7.847094, 10.033593], [7.330985, -0.008384, 0.004883], [7.436898, 1.417738, 1.989121], [7.403595, 0.011729, 4.041875], [7.408804, 1.433959, 6.030233], [7.403595, 0.011729, 8.018591], [7.436898, 1.417738, 10.071346], [6.173282, 2.147288, 0.004883], [6.180657, 3.571755, 2.014109], [6.178873, 2.144059, 4.012456], [6.176169, 3.569164, 6.030233], [6.178873, 2.144059, 8.04801], [6.180657, 3.571755, 10.046358], [4.943344, 4.277602, 0.004883], [4.943344, 5.736701, 1.989121], [4.943344, 4.284059, 4.012456], [4.943344, 5.70426, 6.030233], [4.943344, 4.284059, 8.04801], [4.943344, 5.736701, 10.071346], [3.65533, 6.358038, 0.004883], [3.663511, 7.825472, 2.108502], [3.709053, 6.410864, 4.041875], [3.70594, 7.849969, 6.030233], [3.709053, 6.410864, 8.018591], [3.663511, 7.825472, 9.951965]]}, "relaxed_by_dft_angstrom": {"symbols": ["Sc", "Co", "Co", "Co", "Co", "Co", "Co", "Co", "Co", "Co", "Co", "Co", "Co", "Co", "Co", "Co", "Co", "Co", "Co", "Co", "Co", "Co", "Co", "Co", "Co", "Co", "Co", "Co", "Co", "Co", "Co", "Co", "Co", "Co", "Co", "Co", "Co", "Co", "Co", "Co", "Co", "Co", "Co", "Co", "Co", "Co", "Co", "Co", "Co", "Co", "Co", "Co", "Co", "Co", "Co", "Co", "Co", "Co", "Co", "Co", "Co", "Co", "Co", "Co", "Co", "Co", "Co", "Co", "Co", "Co", "Co", "Co", "Co", "Co", "Co", "Co", "Co", "Co", "Co", "Co", "Co", "Co", "Co", "Co", "Co", "Co", "Co", "Co", "Co", "Co", "Co", "Co", "Co", "Co", "Co", "Co"], "cell": [[9.8848, 0.0, 0.0], [-4.9424, 8.560488, 0.0], [0.0, 0.0, 12.0507]], "positions": [[0.000944, 0.003896, 0.004883], [0.000944, 1.48234, 2.126197], [0.000944, 0.003896, 4.03554], [0.000944, 1.439317, 6.030233], [0.000944, 0.003896, 8.024927], [0.000944, 1.48234, 9.934269], [-1.267857, 2.232142, 0.004883], [-1.236035, 3.584043, 2.02471], [-1.249813, 2.150948, 4.042345], [-1.232266, 3.578029, 6.030233], [-1.249813, 2.150948, 8.018121], [-1.236035, 3.584043, 10.035757], [-2.466207, 4.286478, 0.004883], [-2.459447, 5.703056, 2.02471], [-2.473071, 4.282515, 4.033342], [-2.462772, 5.709327, 6.030233], [-2.473071, 4.282515, 8.027125], [-2.459447, 5.703056, 10.035757], [-3.64614, 6.351448, 0.004883], [-3.661086, 7.825163, 2.126197], [-3.707434, 6.407671, 4.042345], [-3.698345, 7.846674, 6.030233], [-3.707434, 6.407671, 8.018121], [-3.661086, 7.825163, 9.934269], [2.565061, -0.011412, 0.004883], [2.442389, 1.413465, 1.980285], [2.485724, 0.013558, 4.042345], [2.477659, 1.433829, 6.030233], [2.485724, 0.013558, 8.018121], [2.442389, 1.413465, 10.080181], [1.269745, 2.232142, 0.004883], [1.237923, 3.584043, 2.02471], [1.251701, 2.150948, 4.042345], [1.234154, 3.578029, 6.030233], [1.251701, 2.150948, 8.018121], [1.237923, 3.584043, 10.035757], [0.000944, 4.307813, 0.004883], [0.000944, 5.710888, 2.032709], [0.000944, 4.282013, 4.031148], [0.000944, 5.710888, 6.030233], [0.000944, 4.282013, 8.029318], [0.000944, 5.710888, 10.027757], [-1.214155, 6.412426, 0.004883], [-1.222468, 7.845566, 2.02471], [-1.236498, 6.425326, 4.031148], [-1.229562, 7.845309, 6.030233], [-1.236498, 6.425326, 8.029318], [-1.222468, 7.845566, 10.035757], [4.943344, -0.000779, 0.004883], [4.943344, 1.430322, 2.015761], [4.943344, 0.007147, 4.033342], [4.943344, 1.433129, 6.030233], [4.943344, 0.007147, 8.027125], [4.943344, 1.430322, 10.044705], [3.719882, 2.151026, 0.004883], [3.707465, 3.570928, 2.015761], [3.709694, 2.145144, 4.009317], [3.709896, 3.569524, 6.030233], [3.709694, 2.145144, 8.051149], [3.707465, 3.570928, 10.044705], [2.468095, 4.286478, 0.004883], [2.461335, 5.703056, 2.02471], [2.474959, 4.282515, 4.033342], [2.46466, 5.709327, 6.030233], [2.474959, 4.282515, 8.027125], [2.461335, 5.703056, 10.035757], [1.216043, 6.412426, 0.004883], [1.224356, 7.845566, 2.02471], [1.238386, 6.425326, 4.031148], [1.23145, 7.845309, 6.030233], [1.238386, 6.425326, 8.029318], [1.224356, 7.845566, 10.035757], [7.321627, -0.011412, 0.004883], [7.444299, 1.413465, 1.980285], [7.400964, 0.013558, 4.042345], [7.409029, 1.433829, 6.030233], [7.400964, 0.013558, 8.018121], [7.444299, 1.413465, 10.080181], [6.166806, 2.151026, 0.004883], [6.179223, 3.570928, 2.015761], [6.176994, 2.145144, 4.009317], [6.176792, 3.569524, 6.030233], [6.176994, 2.145144, 8.051149], [6.179223, 3.570928, 10.044705], [4.943344, 4.270125, 0.004883], [4.943344, 5.745247, 1.980285], [4.943344, 4.281888, 4.009317], [4.943344, 5.70452, 6.030233], [4.943344, 4.281888, 8.051149], [4.943344, 5.745247, 10.080181], [3.648028, 6.351448, 0.004883], [3.662974, 7.825163, 2.126197], [3.709322, 6.407671, 4.042345], [3.700233, 7.846674, 6.030233], [3.709322, 6.407671, 8.018121], [3.662974, 7.825163, 9.934269]]}}, {"cell": "clean (11-22) twin boundary", "dft_version": "0.2.0", "k_mesh": [5, 5, 2], "energy_eV": -410519.5424346271, "stress_GPa": [[1.3604, -0.0, -0.0], [-0.0, 0.4799, -0.1752], [-0.0, -0.1752, 0.0908]], "total_site_moment_bohr_magnetons": 152.52, "start_made_by": "relaxation in the learned potential PET-OMat", "start_angstrom": {"symbols": ["Co", "Co", "Co", "Co", "Co", "Co", "Co", "Co", "Co", "Co", "Co", "Co", "Co", "Co", "Co", "Co", "Co", "Co", "Co", "Co", "Co", "Co", "Co", "Co", "Co", "Co", "Co", "Co", "Co", "Co", "Co", "Co", "Co", "Co", "Co", "Co", "Co", "Co", "Co", "Co", "Co", "Co", "Co", "Co", "Co", "Co", "Co", "Co", "Co", "Co", "Co", "Co", "Co", "Co", "Co", "Co", "Co", "Co", "Co", "Co", "Co", "Co", "Co", "Co", "Co", "Co", "Co", "Co", "Co", "Co", "Co", "Co", "Co", "Co", "Co", "Co", "Co", "Co", "Co", "Co"], "cell": [[4.280244, 4.716176, -0.0], [-4.280244, 4.716176, -0.0], [0.0, 0.786029, 21.322806]], "positions": [[0.723944, 2.575243, 16.57412], [1.429356, 4.933331, 16.57412], [-1.423323, 6.639956, 17.659697], [-0.703622, 8.998044, 17.659697], [-3.556902, 5.983425, 18.693677], [1.429957, 3.625337, 18.693677], [2.86173, 5.321001, 19.757704], [-0.70843, 7.679089, 19.757704], [0.722395, 4.665199, 20.803039], [-2.849339, 7.023287, 20.803039], [2.862517, 3.218918, 0.538792], [-0.709217, 5.577006, 0.538792], [0.721608, 2.563116, 1.584127], [-2.848552, 4.921204, 1.584127], [-1.41678, 6.616868, 2.648154], [3.570079, 4.25878, 2.648154], [0.716799, 1.244161, 3.682134], [1.4365, 3.602249, 3.682134], [-1.416178, 5.308874, 4.767712], [-0.710766, 7.666962, 4.767712], [3.580911, 5.60091, 15.579038], [-1.427612, 7.958998, 15.579038], [0.703545, 3.863299, 14.423604], [-2.830489, 6.221387, 14.423604], [-1.425213, 7.945922, 13.262714], [-0.701731, 5.587834, 13.262714], [0.724181, 2.568097, 12.275909], [1.429119, 4.926185, 12.275909], [-1.421159, 6.626844, 11.177672], [-0.705785, 8.984932, 11.177672], [0.718963, 1.257273, 10.164159], [1.434337, 3.615361, 10.164159], [-1.415941, 5.31602, 9.065922], [-0.711003, 7.674108, 9.065922], [0.714909, 4.65437, 8.079118], [1.438391, 2.296283, 8.079118], [2.843667, 4.020818, 6.918227], [-0.690367, 6.378906, 6.918227], [1.440789, 2.283207, 5.762793], [-3.567734, 4.641295, 5.762793], [0.723944, 7.291419, 16.57412], [-2.850888, 4.933331, 16.57412], [2.856921, 6.639956, 17.659697], [-0.703622, 4.281868, 17.659697], [0.723342, 5.983425, 18.693677], [1.429957, 8.341513, 18.693677], [-1.418514, 5.321001, 19.757704], [-0.70843, 2.962913, 19.757704], [0.722395, 9.381375, 20.803039], [1.430905, 7.023287, 20.803039], [-1.417727, 3.218918, 0.538792], [-0.709217, 0.86083, 0.538792], [0.721608, 7.279292, 1.584127], [1.431692, 4.921204, 1.584127], [-1.41678, 1.900692, 2.648154], [-0.710165, 4.25878, 2.648154], [0.716799, 5.960337, 3.682134], [-2.843743, 3.602249, 3.682134], [2.864065, 5.308874, 4.767712], [-0.710766, 2.950786, 4.767712], [-0.699333, 5.60091, 15.579038], [-1.427612, 3.242822, 15.579038], [0.703545, 8.579475, 14.423604], [1.449755, 6.221387, 14.423604], [-1.425213, 3.229747, 13.262714], [3.578513, 5.587834, 13.262714], [0.724181, 7.284273, 12.275909], [-2.851125, 4.926185, 12.275909], [2.859085, 6.626844, 11.177672], [-0.705785, 4.268756, 11.177672], [0.718963, 5.973449, 10.164159], [-2.845907, 3.615361, 10.164159], [2.864303, 5.31602, 9.065922], [-0.711003, 2.957932, 9.065922], [-3.565335, 4.65437, 8.079118], [1.438391, 7.012458, 8.079118], [-1.436577, 4.020818, 6.918227], [-0.690367, 1.66273, 6.918227], [1.440789, 6.999383, 5.762793], [0.71251, 4.641295, 5.762793]]}, "relaxed_by_dft_angstrom": {"symbols": ["Co", "Co", "Co", "Co", "Co", "Co", "Co", "Co", "Co", "Co", "Co", "Co", "Co", "Co", "Co", "Co", "Co", "Co", "Co", "Co", "Co", "Co", "Co", "Co", "Co", "Co", "Co", "Co", "Co", "Co", "Co", "Co", "Co", "Co", "Co", "Co", "Co", "Co", "Co", "Co", "Co", "Co", "Co", "Co", "Co", "Co", "Co", "Co", "Co", "Co", "Co", "Co", "Co", "Co", "Co", "Co", "Co", "Co", "Co", "Co", "Co", "Co", "Co", "Co", "Co", "Co", "Co", "Co", "Co", "Co", "Co", "Co", "Co", "Co", "Co", "Co", "Co", "Co", "Co", "Co"], "cell": [[4.280244, 4.716176, 0.0], [-4.280244, 4.716176, 0.0], [0.0, 0.786029, 21.322806]], "positions": [[0.732962, 2.529974, 16.562484], [1.420337, 4.888062, 16.562484], [-1.426936, 6.599823, 17.658093], [-0.700009, 8.957911, 17.658093], [-3.56011, 5.962594, 18.68955], [1.433165, 3.604506, 18.68955], [2.861705, 5.31477, 19.758347], [-0.708406, 7.672858, 19.758347], [0.724321, 4.660887, 20.80102], [-2.851266, 7.018975, 20.80102], [2.864443, 3.22323, 0.540811], [-0.711144, 5.581318, 0.540811], [0.721583, 2.569347, 1.583484], [-2.848528, 4.927435, 1.583484], [-1.419988, 6.637699, 2.652281], [3.573287, 4.279611, 2.652281], [0.713186, 1.284294, 3.683738], [1.440113, 3.642382, 3.683738], [-1.40716, 5.354143, 4.779347], [-0.719785, 7.712231, 4.779347], [3.563577, 5.572901, 15.574572], [-1.410278, 7.930989, 15.574572], [0.697778, 3.814383, 14.421093], [-2.824722, 6.172471, 14.421093], [-1.410593, 7.943969, 13.262418], [-0.716351, 5.585881, 13.262418], [0.733114, 2.537089, 12.284213], [1.420186, 4.895177, 12.284213], [-1.429402, 6.611504, 11.176826], [-0.697543, 8.969592, 11.176826], [0.71072, 1.272613, 10.165005], [1.442579, 3.630701, 10.165005], [-1.407008, 5.347028, 9.057618], [-0.719936, 7.705116, 9.057618], [0.729529, 4.656324, 8.079413], [1.423771, 2.298236, 8.079413], [2.8379, 4.069734, 6.920738], [-0.6846, 6.427822, 6.920738], [1.423455, 2.311216, 5.76726], [-3.5504, 4.669304, 5.76726], [0.732962, 7.24615, 16.562484], [-2.859907, 4.888062, 16.562484], [2.853308, 6.599823, 17.658093], [-0.700009, 4.241735, 17.658093], [0.720134, 5.962594, 18.68955], [1.433165, 8.320682, 18.68955], [-1.418539, 5.31477, 19.758347], [-0.708406, 2.956682, 19.758347], [0.724321, 9.377063, 20.80102], [1.428978, 7.018975, 20.80102], [-1.415801, 3.22323, 0.540811], [-0.711144, 0.865142, 0.540811], [0.721583, 7.285523, 1.583484], [1.431716, 4.927435, 1.583484], [-1.419988, 1.921523, 2.652281], [-0.706957, 4.279611, 2.652281], [0.713186, 6.00047, 3.683738], [-2.840131, 3.642382, 3.683738], [2.873084, 5.354143, 4.779347], [-0.719785, 2.996055, 4.779347], [-0.716667, 5.572901, 15.574572], [-1.410278, 3.214813, 15.574572], [0.697778, 8.530559, 14.421093], [1.455522, 6.172471, 14.421093], [-1.410593, 3.227793, 13.262418], [3.563893, 5.585881, 13.262418], [0.733114, 7.253265, 12.284213], [-2.860058, 4.895177, 12.284213], [2.850842, 6.611504, 11.176826], [-0.697543, 4.253416, 11.176826], [0.71072, 5.988789, 10.165005], [-2.837665, 3.630701, 10.165005], [2.873236, 5.347028, 9.057618], [-0.719936, 2.98894, 9.057618], [-3.550715, 4.656324, 8.079413], [1.423771, 7.014412, 8.079413], [-1.442344, 4.069734, 6.920738], [-0.6846, 1.711646, 6.920738], [1.423455, 7.027392, 5.76726], [0.729844, 4.669304, 5.76726]]}}, {"cell": "(11-22) twin boundary with one Sc", "site": "in place of one Co, 0.3 Å from site 1, with like sites only 2.31 Å apart, 11 neighbours at 2.45–2.72 Å and the next at 3.00, -0.3 µB", "energy_from_the_grain_eV": -0.521, "dft_version": "0.2.0", "k_mesh": [5, 5, 2], "energy_eV": -407528.5358815128, "stress_GPa": [[-0.8508, 0.0641, 0.0994], [0.0641, -2.3316, -0.0506], [0.0994, -0.0506, -2.8917]], "total_site_moment_bohr_magnetons": 149.4, "start_made_by": "relaxation in the learned potential PET-OMat", "start_angstrom": {"symbols": ["Co", "Co", "Co", "Co", "Co", "Co", "Co", "Co", "Co", "Co", "Co", "Co", "Co", "Co", "Co", "Co", "Co", "Co", "Co", "Co", "Co", "Co", "Co", "Co", "Co", "Co", "Co", "Co", "Co", "Co", "Co", "Co", "Co", "Co", "Co", "Co", "Co", "Co", "Co", "Co", "Co", "Co", "Co", "Co", "Co", "Co", "Co", "Co", "Co", "Co", "Co", "Co", "Co", "Co", "Co", "Co", "Co", "Co", "Co", "Co", "Co", "Co", "Co", "Co", "Co", "Co", "Co", "Co", "Co", "Co", "Co", "Co", "Co", "Co", "Co", "Sc", "Co", "Co", "Co", "Co"], "cell": [[4.280244, 4.716176, 0.0], [-4.280244, 4.716176, 0.0], [0.0, 0.786029, 21.322806]], "positions": [[0.727216, 2.547073, 16.581747], [1.41749, 4.906146, 16.579333], [-1.431183, 6.621765, 17.669164], [-0.699029, 8.981379, 17.66693], [-3.561602, 5.984935, 18.695707], [1.436049, 3.628314, 18.693313], [2.862688, 5.338141, 19.759174], [-0.702381, 7.698135, 19.755516], [0.726537, 4.684326, 20.794235], [-2.843383, 7.048475, 20.792538], [2.872524, 3.248342, 0.528064], [-0.699985, 5.609306, 0.525993], [0.732034, 2.597356, 1.574741], [-2.836524, 4.966769, 1.559561], [-1.408109, 6.67337, 2.631287], [3.590023, 4.311845, 2.630033], [0.736633, 1.31931, 3.679704], [1.46853, 3.685245, 3.666306], [-1.39579, 5.380191, 4.727761], [-0.692035, 7.735375, 4.771779], [3.561168, 5.597735, 15.596336], [-1.4207, 7.954294, 15.598151], [0.687812, 3.802605, 14.451885], [-2.833957, 6.163776, 14.452967], [-1.418175, 7.891415, 13.296035], [-0.730562, 5.536068, 13.295979], [0.716566, 2.495525, 12.326431], [1.411082, 4.853436, 12.335399], [-1.434127, 6.560521, 11.217236], [-0.70342, 8.932264, 11.23847], [0.718261, 1.236624, 10.224756], [1.429836, 3.59494, 10.224535], [-1.369222, 5.27867, 9.063845], [-0.781756, 7.688466, 9.14475], [0.709904, 4.466632, 8.091113], [1.470194, 2.254021, 8.124778], [2.885979, 4.084345, 6.956529], [-0.825388, 6.373758, 6.854125], [1.427383, 2.393407, 5.757518], [-3.484945, 4.663771, 5.795597], [0.727854, 7.263934, 16.581042], [-2.86284, 4.9059, 16.578837], [2.84878, 6.621651, 17.668709], [-0.699623, 4.264539, 17.666023], [0.718339, 5.983865, 18.695245], [1.435875, 8.344514, 18.693279], [-1.417682, 5.338648, 19.758665], [-0.703116, 2.98153, 19.755234], [0.728204, 9.404513, 20.793819], [1.437026, 7.04514, 20.789142], [-1.41016, 3.247523, 0.529708], [-0.700117, 0.895961, 0.528724], [0.732748, 7.313222, 1.557543], [1.450435, 4.952728, 1.552846], [-1.405582, 1.943351, 2.641968], [-0.690733, 4.304436, 2.614406], [0.717465, 6.007676, 3.617828], [-2.829372, 3.695175, 3.622945], [2.93337, 5.357323, 4.772806], [-0.673474, 3.053028, 4.737898], [-0.719136, 5.598558, 15.596917], [-1.421073, 3.237919, 15.594931], [0.687083, 8.521317, 14.44885], [1.443668, 6.163842, 14.451076], [-1.41815, 3.175603, 13.292795], [3.545684, 5.546757, 13.29645], [0.722013, 7.213077, 12.32464], [-2.86979, 4.85643, 12.330754], [2.82734, 6.571484, 11.191503], [-0.7186, 4.20239, 11.215658], [0.693543, 5.910367, 10.244206], [-2.853474, 3.623163, 10.230177], [2.889584, 5.256284, 9.129419], [-0.697043, 2.911125, 9.116519], [-3.557608, 4.74685, 8.116414], [1.323256, 6.945642, 7.946013], [-1.379662, 4.070662, 6.86173], [-0.58796, 1.740226, 6.859776], [1.4848, 7.058616, 5.554363], [0.775509, 4.769253, 5.776817]]}, "relaxed_by_dft_angstrom": {"symbols": ["Co", "Co", "Co", "Co", "Co", "Co", "Co", "Co", "Co", "Co", "Co", "Co", "Co", "Co", "Co", "Co", "Co", "Co", "Co", "Co", "Co", "Co", "Co", "Co", "Co", "Co", "Co", "Co", "Co", "Co", "Co", "Co", "Co", "Co", "Co", "Co", "Co", "Co", "Co", "Co", "Co", "Co", "Co", "Co", "Co", "Co", "Co", "Co", "Co", "Co", "Co", "Co", "Co", "Co", "Co", "Co", "Co", "Co", "Co", "Co", "Co", "Co", "Co", "Co", "Co", "Co", "Co", "Co", "Co", "Co", "Co", "Co", "Co", "Co", "Co", "Sc", "Co", "Co", "Co", "Co"], "cell": [[4.280244, 4.716176, 0.0], [-4.280244, 4.716176, 0.0], [0.0, 0.786029, 21.322806]], "positions": [[0.716207, 2.567351, 16.584818], [1.403672, 4.927677, 16.580345], [-1.446829, 6.639915, 17.663985], [-0.705438, 9.012516, 17.669516], [-3.579315, 6.019178, 18.698294], [1.434845, 3.666632, 18.694505], [2.847221, 5.365421, 19.762009], [-0.709749, 7.730549, 19.750727], [0.704425, 4.700014, 20.784014], [-2.850093, 7.085486, 20.789839], [2.856405, 3.27515, 0.512851], [-0.701926, 5.651654, 0.51858], [0.708663, 2.634746, 1.580299], [-2.840983, 5.029377, 1.555617], [-1.420298, 6.72032, 2.597462], [3.585259, 4.360654, 2.622786], [0.737777, 1.361476, 3.691234], [1.491524, 3.728865, 3.659213], [-1.41394, 5.404032, 4.666934], [-0.687613, 7.723997, 4.795791], [3.55242, 5.644828, 15.59381], [-1.431776, 8.0056, 15.609678], [0.674126, 3.774917, 14.458773], [-2.83382, 6.145071, 14.459494], [-1.415154, 7.81735, 13.313117], [-0.719802, 5.502146, 13.287385], [0.736514, 2.460341, 12.332023], [1.419267, 4.821736, 12.358121], [-1.40529, 6.527563, 11.205074], [-0.700466, 8.896189, 11.256772], [0.740736, 1.166124, 10.273235], [1.420728, 3.561191, 10.244074], [-1.307439, 5.191538, 9.095349], [-0.793368, 7.646859, 9.139972], [0.774512, 4.395675, 8.058235], [1.453552, 2.209124, 8.17172], [2.982118, 4.02246, 6.953692], [-1.00444, 6.255619, 6.847083], [1.35611, 2.551681, 5.815745], [-3.379797, 4.680773, 5.830092], [0.714568, 7.281118, 16.586364], [-2.878122, 4.928697, 16.582988], [2.832498, 6.638139, 17.670134], [-0.70453, 4.293837, 17.671666], [0.700178, 6.012493, 18.694641], [1.43092, 8.385014, 18.698059], [-1.434226, 5.369701, 19.75621], [-0.711412, 3.014896, 19.751363], [0.711653, 9.429649, 20.788166], [1.42891, 7.072613, 20.776271], [-1.431243, 3.266547, 0.515231], [-0.703496, 0.946733, 0.521853], [0.725387, 7.344817, 1.541309], [1.455751, 4.989847, 1.535234], [-1.422469, 1.96541, 2.651628], [-0.699674, 4.340722, 2.576954], [0.698648, 6.007393, 3.575542], [-2.857331, 3.750364, 3.594066], [2.973887, 5.333846, 4.801682], [-0.663217, 3.101063, 4.669466], [-0.72684, 5.636344, 15.594435], [-1.437999, 3.285232, 15.61974], [0.67629, 8.492877, 14.455178], [1.444182, 6.145054, 14.456638], [-1.403973, 3.094097, 13.327568], [3.567374, 5.49411, 13.290331], [0.734646, 7.191554, 12.335009], [-2.843326, 4.810457, 12.346469], [2.837397, 6.530376, 11.214595], [-0.718833, 4.152725, 11.245796], [0.732021, 5.845803, 10.26316], [-2.86022, 3.566867, 10.213599], [2.895514, 5.214541, 9.143055], [-0.692866, 2.83427, 9.14803], [-3.500117, 4.733622, 8.158419], [1.273705, 6.892574, 7.885758], [-1.250274, 3.937808, 6.854613], [-0.607405, 1.662848, 6.875705], [1.526802, 7.091984, 5.458454], [0.761715, 4.864454, 5.737357]]}}, {"cell": "(11-22) twin boundary with one Sc", "site": "in place of one Co, 0.1 Å from site 3, with like sites only 2.48 Å apart, 12 neighbours at 2.56–2.70 Å and the next at 3.29, -0.4 µB", "energy_from_the_grain_eV": -0.517, "dft_version": "0.2.0", "k_mesh": [5, 5, 2], "energy_eV": -407528.5595885089, "stress_GPa": [[-1.1965, -0.5001, 0.0017], [-0.5001, -1.6784, 0.0367], [0.0017, 0.0367, -2.3489]], "total_site_moment_bohr_magnetons": 149.09, "start_made_by": "relaxation in the learned potential PET-OMat", "start_angstrom": {"symbols": ["Co", "Co", "Co", "Co", "Co", "Co", "Co", "Co", "Co", "Co", "Co", "Co", "Co", "Co", "Co", "Co", "Co", "Co", "Co", "Co", "Co", "Co", "Co", "Co", "Co", "Co", "Co", "Co", "Co", "Co", "Co", "Co", "Co", "Co", "Co", "Co", "Co", "Co", "Co", "Co", "Co", "Co", "Co", "Co", "Co", "Co", "Co", "Co", "Co", "Co", "Co", "Co", "Co", "Co", "Co", "Co", "Co", "Co", "Co", "Co", "Co", "Co", "Co", "Sc", "Co", "Co", "Co", "Co", "Co", "Co", "Co", "Co", "Co", "Co", "Co", "Co", "Co", "Co", "Co", "Co"], "cell": [[4.280244, 4.716176, 0.0], [-4.280244, 4.716176, 0.0], [0.0, 0.786029, 21.322806]], "positions": [[0.764604, 2.538635, 16.609629], [1.420672, 4.850412, 16.67503], [-1.420781, 6.609809, 17.694285], [-0.700608, 8.966131, 17.703001], [-3.56395, 5.967819, 18.723189], [1.435579, 3.600875, 18.744349], [2.858102, 5.325945, 19.785412], [-0.706373, 7.679686, 19.791516], [0.717898, 4.664303, 20.829687], [-2.85292, 7.020105, 20.831422], [2.858935, 3.229006, 0.559581], [-0.713191, 5.586288, 0.562493], [0.716247, 2.572784, 1.59917], [-2.850026, 4.930668, 1.599659], [-1.425592, 6.641337, 2.662613], [3.570925, 4.283393, 2.661731], [0.707141, 1.287145, 3.688493], [1.438333, 3.646175, 3.687187], [-1.412184, 5.357236, 4.779285], [-0.721809, 7.716845, 4.778694], [3.689073, 5.569421, 15.635018], [-1.391841, 7.976854, 15.58038], [0.602996, 3.633232, 14.425749], [-2.763352, 6.155487, 14.424533], [-1.39017, 7.989325, 13.268256], [-0.758241, 5.584879, 13.226473], [0.765621, 2.545735, 12.248001], [1.4226, 4.856353, 12.18323], [-1.422988, 6.621551, 11.151437], [-0.697157, 8.977062, 11.142176], [0.706455, 1.277736, 10.142834], [1.445606, 3.626086, 10.119096], [-1.408836, 5.356757, 9.038705], [-0.718209, 7.712234, 9.034697], [0.723146, 4.658528, 8.061351], [1.421774, 2.296145, 8.058292], [2.831652, 4.075031, 6.912681], [-0.686527, 6.431868, 6.908152], [1.42159, 2.314735, 5.757758], [-3.554539, 4.671639, 5.761957], [0.708316, 7.281689, 16.641086], [-2.833742, 4.878458, 16.617142], [2.847329, 6.599308, 17.649833], [-0.691981, 4.24236, 17.713069], [0.720843, 5.973638, 18.733081], [1.439447, 8.325015, 18.737194], [-1.421278, 5.324485, 19.788452], [-0.71301, 2.95459, 19.783912], [0.719814, 9.382826, 20.827413], [1.427642, 7.022383, 20.832732], [-1.420449, 3.227065, 0.559519], [-0.712667, 0.869357, 0.561414], [0.715664, 7.29036, 1.599407], [1.429776, 4.931135, 1.599568], [-1.425562, 1.925301, 2.662106], [-0.709133, 4.282991, 2.66167], [0.707199, 6.003645, 3.687765], [-2.841904, 3.646313, 3.687524], [2.868584, 5.357003, 4.77946], [-0.722033, 3.000277, 4.778653], [-0.761461, 5.571814, 15.620342], [-1.385225, 3.26171, 15.626118], [0.746651, 8.589313, 14.426284], [1.528224, 6.037215, 14.42755], [-1.38614, 3.276427, 13.220322], [3.688798, 5.584229, 13.211806], [0.708915, 7.288142, 12.217078], [-2.832943, 4.885379, 12.238594], [2.844972, 6.611819, 11.196213], [-0.687846, 4.253981, 11.13186], [0.712684, 5.999378, 10.132046], [-2.830491, 3.634329, 10.126787], [2.870061, 5.358397, 9.041454], [-0.724571, 2.987163, 9.041596], [-3.555349, 4.662242, 8.064235], [1.420734, 7.016715, 8.056418], [-1.447296, 4.073378, 6.911947], [-0.685972, 1.715272, 6.909192], [1.421763, 7.029877, 5.757018], [0.725036, 4.672051, 5.759957]]}, "relaxed_by_dft_angstrom": {"symbols": ["Co", "Co", "Co", "Co", "Co", "Co", "Co", "Co", "Co", "Co", "Co", "Co", "Co", "Co", "Co", "Co", "Co", "Co", "Co", "Co", "Co", "Co", "Co", "Co", "Co", "Co", "Co", "Co", "Co", "Co", "Co", "Co", "Co", "Co", "Co", "Co", "Co", "Co", "Co", "Co", "Co", "Co", "Co", "Co", "Co", "Co", "Co", "Co", "Co", "Co", "Co", "Co", "Co", "Co", "Co", "Co", "Co", "Co", "Co", "Co", "Co", "Co", "Co", "Sc", "Co", "Co", "Co", "Co", "Co", "Co", "Co", "Co", "Co", "Co", "Co", "Co", "Co", "Co", "Co", "Co"], "cell": [[4.280244, 4.716176, 0.0], [-4.280244, 4.716176, 0.0], [0.0, 0.786029, 21.322806]], "positions": [[0.772234, 2.536215, 16.632133], [1.434377, 4.833582, 16.694093], [-1.410571, 6.592984, 17.704201], [-0.698231, 8.950485, 17.722642], [-3.567224, 5.962683, 18.726333], [1.44096, 3.590392, 18.761023], [2.855271, 5.329204, 19.794416], [-0.707167, 7.663096, 19.799984], [0.712, 4.663034, 20.833877], [-2.854556, 7.009673, 20.840297], [2.850095, 3.229422, 0.563138], [-0.714032, 5.589252, 0.573036], [0.708052, 2.578989, 1.602274], [-2.851893, 4.932473, 1.601371], [-1.436823, 6.645567, 2.664864], [3.569136, 4.282175, 2.660944], [0.696369, 1.298056, 3.688999], [1.434918, 3.658297, 3.689873], [-1.420764, 5.36934, 4.779573], [-0.726038, 7.730435, 4.779291], [3.709393, 5.549036, 15.639304], [-1.364893, 7.981447, 15.581566], [0.630593, 3.579504, 14.4305], [-2.740335, 6.144374, 14.428568], [-1.370549, 8.018234, 13.267132], [-0.754837, 5.582128, 13.210875], [0.774335, 2.559894, 12.227885], [1.430745, 4.85834, 12.162877], [-1.416622, 6.614959, 11.13435], [-0.697209, 8.97105, 11.122605], [0.700834, 1.282194, 10.141797], [1.447897, 3.627953, 10.100719], [-1.410313, 5.357856, 9.020045], [-0.727691, 7.70559, 9.020368], [0.717281, 4.653489, 8.057157], [1.415538, 2.279895, 8.050425], [2.820135, 4.088871, 6.90629], [-0.688437, 6.447533, 6.897661], [1.417468, 2.329651, 5.749565], [-3.563472, 4.686961, 5.761861], [0.701622, 7.294649, 16.669834], [-2.828774, 4.867611, 16.631942], [2.843084, 6.590893, 17.650231], [-0.694502, 4.218416, 17.732729], [0.718169, 5.962473, 18.738274], [1.444744, 8.308818, 18.750538], [-1.42353, 5.323206, 19.801763], [-0.709864, 2.939516, 19.795918], [0.709791, 9.38223, 20.831774], [1.426314, 7.017763, 20.841969], [-1.428209, 3.228133, 0.562456], [-0.714885, 0.868317, 0.572601], [0.70754, 7.298778, 1.603191], [1.427262, 4.932488, 1.601553], [-1.437433, 1.929728, 2.663195], [-0.711437, 4.281515, 2.661517], [0.695987, 6.015239, 3.686788], [-2.845258, 3.660001, 3.691109], [2.861388, 5.368498, 4.777503], [-0.72632, 3.013311, 4.780437], [-0.755626, 5.542509, 15.630365], [-1.378128, 3.248987, 15.627642], [0.82283, 8.619533, 14.427204], [1.504964, 6.045334, 14.427991], [-1.376764, 3.286017, 13.225364], [3.711401, 5.581053, 13.210032], [0.697884, 7.317308, 12.192189], [-2.83029, 4.888396, 12.22544], [2.837008, 6.610689, 11.199972], [-0.692238, 4.238211, 11.111452], [0.706725, 5.999634, 10.125985], [-2.827046, 3.628112, 10.113485], [2.863948, 5.367149, 9.033063], [-0.723748, 2.979908, 9.025507], [-3.569131, 4.656977, 8.067149], [1.414948, 7.012155, 8.047325], [-1.459171, 4.086979, 6.906867], [-0.691651, 1.725592, 6.899943], [1.419464, 7.042834, 5.745163], [0.716009, 4.689017, 5.753651]]}}, {"cell": "(11-22) twin boundary with one Sc", "site": "in place of one Co, 0.1 Å from site 2, with like sites only 2.46 Å apart, 12 neighbours at 2.51–2.74 Å and the next at 3.33, -0.3 µB", "energy_from_the_grain_eV": -0.406, "dft_version": "0.2.0", "k_mesh": [5, 5, 2], "energy_eV": -407528.379059509, "stress_GPa": [[-0.3333, 0.1239, 0.0327], [0.1239, -2.5506, 0.0259], [0.0327, 0.0259, -3.5695]], "total_site_moment_bohr_magnetons": 150.0, "start_made_by": "relaxation in the learned potential PET-OMat", "start_angstrom": {"symbols": ["Co", "Co", "Co", "Co", "Co", "Co", "Co", "Co", "Co", "Co", "Co", "Co", "Co", "Co", "Co", "Co", "Co", "Co", "Co", "Sc", "Co", "Co", "Co", "Co", "Co", "Co", "Co", "Co", "Co", "Co", "Co", "Co", "Co", "Co", "Co", "Co", "Co", "Co", "Co", "Co", "Co", "Co", "Co", "Co", "Co", "Co", "Co", "Co", "Co", "Co", "Co", "Co", "Co", "Co", "Co", "Co", "Co", "Co", "Co", "Co", "Co", "Co", "Co", "Co", "Co", "Co", "Co", "Co", "Co", "Co", "Co", "Co", "Co", "Co", "Co", "Co", "Co", "Co", "Co", "Co"], "cell": [[4.280244, 4.716176, 0.0], [-4.280244, 4.716176, 0.0], [0.0, 0.786029, 21.322806]], "positions": [[0.728937, 2.543013, 16.562992], [1.41925, 4.9022, 16.562331], [-1.431674, 6.617291, 17.650802], [-0.69921, 8.97773, 17.648888], [-3.563489, 5.980647, 18.68049], [1.434292, 3.623656, 18.676183], [2.858393, 5.337646, 19.739843], [-0.706739, 7.696536, 19.734843], [0.724897, 4.677624, 20.777475], [-2.844811, 7.041139, 20.777039], [2.869916, 3.247091, 0.507589], [-0.698312, 5.603337, 0.494029], [0.729773, 2.593451, 1.554822], [-2.849633, 4.951986, 1.548892], [-1.427099, 6.628868, 2.555647], [3.581101, 4.361104, 2.569005], [0.762399, 1.314656, 3.694222], [1.401809, 3.692189, 3.623673], [-1.396535, 5.300081, 4.774191], [-0.711332, 7.74217, 4.808031], [3.564613, 5.592691, 15.579493], [-1.418713, 7.9492, 15.580542], [0.692767, 3.799272, 14.430911], [-2.828643, 6.15682, 14.431154], [-1.412906, 7.895602, 13.279808], [-0.724233, 5.538857, 13.27927], [0.728055, 2.49362, 12.307582], [1.416927, 4.853254, 12.305636], [-1.435297, 6.563061, 11.203813], [-0.701663, 8.920099, 11.207441], [0.702726, 1.217598, 10.200434], [1.437113, 3.581133, 10.195504], [-1.414208, 5.287265, 9.107682], [-0.724908, 7.661556, 9.100065], [0.723139, 4.588612, 8.107685], [1.42817, 2.227628, 8.138875], [2.797712, 4.108753, 7.033997], [-0.714489, 6.368745, 7.032237], [1.322815, 2.413248, 5.853071], [-3.440198, 4.816313, 5.847668], [0.728901, 7.258969, 16.563516], [-2.861194, 4.90198, 16.56236], [2.848959, 6.618089, 17.651934], [-0.698824, 4.261162, 17.648894], [0.716858, 5.981506, 18.680302], [1.433935, 8.340367, 18.676948], [-1.421415, 5.33338, 19.739047], [-0.705884, 2.981906, 19.736736], [0.723803, 9.396127, 20.782748], [1.429568, 7.05043, 20.779567], [-1.417088, 3.248384, 0.517887], [-0.7054, 0.899915, 0.49996], [0.719544, 7.319613, 1.591125], [1.447327, 4.958861, 1.530051], [-1.387634, 1.961643, 2.625049], [-0.689328, 4.330838, 2.615018], [0.784272, 5.98726, 3.619201], [-2.769502, 3.689471, 3.639993], [2.903938, 5.477419, 4.780493], [-0.677466, 3.042775, 4.757814], [-0.715468, 5.592351, 15.579202], [-1.418838, 3.23285, 15.581411], [0.692707, 8.514582, 14.431443], [1.452152, 6.156524, 14.430707], [-1.412054, 3.179164, 13.281568], [3.557459, 5.537509, 13.27944], [0.725511, 7.20901, 12.307566], [-2.861774, 4.849815, 12.306587], [2.844305, 6.565955, 11.210197], [-0.700447, 4.203565, 11.207449], [0.70237, 5.935015, 10.189317], [-2.841071, 3.570976, 10.198004], [2.868454, 5.31209, 9.113126], [-0.726376, 2.94134, 9.097158], [-3.555719, 4.583334, 8.119877], [1.412579, 6.956829, 8.095523], [-1.396777, 4.043613, 6.950382], [-0.684231, 1.683804, 6.964229], [1.522509, 7.07374, 5.804938], [0.773666, 4.784372, 5.754383]]}, "relaxed_by_dft_angstrom": {"symbols": ["Co", "Co", "Co", "Co", "Co", "Co", "Co", "Co", "Co", "Co", "Co", "Co", "Co", "Co", "Co", "Co", "Co", "Co", "Co", "Sc", "Co", "Co", "Co", "Co", "Co", "Co", "Co", "Co", "Co", "Co", "Co", "Co", "Co", "Co", "Co", "Co", "Co", "Co", "Co", "Co", "Co", "Co", "Co", "Co", "Co", "Co", "Co", "Co", "Co", "Co", "Co", "Co", "Co", "Co", "Co", "Co", "Co", "Co", "Co", "Co", "Co", "Co", "Co", "Co", "Co", "Co", "Co", "Co", "Co", "Co", "Co", "Co", "Co", "Co", "Co", "Co", "Co", "Co", "Co", "Co"], "cell": [[4.280244, 4.716176, 0.0], [-4.280244, 4.716176, 0.0], [0.0, 0.786029, 21.322806]], "positions": [[0.746653, 2.669304, 16.579202], [1.399506, 5.041299, 16.588658], [-1.419591, 6.746074, 17.647765], [-0.708966, 9.11977, 17.652225], [-3.565261, 6.111043, 18.682147], [1.438198, 3.768196, 18.683874], [2.858703, 5.461788, 19.735069], [-0.706014, 7.84248, 19.73754], [0.72422, 4.794906, 20.765168], [-2.839342, 7.187457, 20.778538], [2.86834, 3.382588, 0.496324], [-0.690419, 5.750706, 0.481739], [0.738963, 2.738392, 1.553304], [-2.848834, 5.10603, 1.541884], [-1.407474, 6.753412, 2.52834], [3.572591, 4.502874, 2.57325], [0.823459, 1.417284, 3.682561], [1.349564, 3.825441, 3.628605], [-1.31307, 5.367458, 4.756117], [-0.792518, 7.837206, 4.7992], [3.546065, 5.789895, 15.56238], [-1.404517, 8.148356, 15.558982], [0.724783, 3.734558, 14.426841], [-2.864604, 6.086972, 14.425885], [-1.382316, 7.606985, 13.302872], [-0.751735, 5.259293, 13.291436], [0.732695, 2.292151, 12.30853], [1.406504, 4.651382, 12.299304], [-1.423907, 6.333578, 11.215212], [-0.719222, 8.691587, 11.226058], [0.724825, 0.982024, 10.210766], [1.411705, 3.350021, 10.202224], [-1.395906, 5.059921, 9.122088], [-0.743478, 7.412984, 9.139764], [0.770818, 4.32449, 8.105532], [1.353941, 1.947698, 8.123462], [2.885542, 3.936469, 7.090326], [-0.828358, 6.241844, 7.005041], [1.181274, 2.597644, 5.921915], [-3.362109, 4.982022, 5.857386], [0.745642, 7.38531, 16.579438], [-2.877172, 5.037979, 16.58844], [2.86006, 6.747837, 17.649654], [-0.70864, 4.402783, 17.650754], [0.714906, 6.111908, 18.683829], [1.437994, 8.484531, 18.68304], [-1.421789, 5.457459, 19.733839], [-0.704631, 3.128015, 19.738639], [0.723722, 9.513189, 20.765523], [1.439203, 7.192467, 20.779145], [-1.418942, 3.374452, 0.50161], [-0.694193, 1.038415, 0.492916], [0.722333, 7.460046, 1.579651], [1.448194, 5.120694, 1.532493], [-1.374572, 2.089517, 2.583515], [-0.70137, 4.480998, 2.5811], [0.805933, 6.116812, 3.621719], [-2.798424, 3.803381, 3.627527], [2.95694, 5.5871, 4.741046], [-0.720942, 3.121545, 4.709802], [-0.735158, 5.791984, 15.556049], [-1.402397, 3.4288, 15.556872], [0.723949, 8.445129, 14.42849], [1.422554, 6.085439, 14.423461], [-1.381686, 2.901741, 13.29681], [3.523457, 5.253804, 13.299937], [0.734275, 7.008582, 12.304054], [-2.8702, 4.650198, 12.309574], [2.86107, 6.342929, 11.224402], [-0.721269, 3.980477, 11.207645], [0.729055, 5.708219, 10.202203], [-2.873472, 3.347801, 10.198185], [2.893643, 5.064647, 9.162323], [-0.756084, 2.704917, 9.116294], [-3.473059, 4.285761, 8.067146], [1.342281, 6.662278, 8.064273], [-1.265722, 3.898652, 6.944407], [-0.800022, 1.513961, 6.975756], [1.449601, 7.288078, 5.813226], [0.897258, 4.960859, 5.802703]]}}, {"cell": "clean (10-13) twin boundary", "dft_version": "0.2.0", "k_mesh": [5, 4, 2], "energy_eV": -492624.10364061885, "stress_GPa": [[1.2645, -0.041, 0.0491], [-0.041, -0.2056, 0.6245], [0.0491, 0.6245, -1.3736]], "total_site_moment_bohr_magnetons": 182.85, "start_made_by": "relaxation in the learned potential PET-OMat", "start_angstrom": {"symbols": ["Co", "Co", "Co", "Co", "Co", "Co", "Co", "Co", "Co", "Co", "Co", "Co", "Co", "Co", "Co", "Co", "Co", "Co", "Co", "Co", "Co", "Co", "Co", "Co", "Co", "Co", "Co", "Co", "Co", "Co", "Co", "Co", "Co", "Co", "Co", "Co", "Co", "Co", "Co", "Co", "Co", "Co", "Co", "Co", "Co", "Co", "Co", "Co", "Co", "Co", "Co", "Co", "Co", "Co", "Co", "Co", "Co", "Co", "Co", "Co", "Co", "Co", "Co", "Co", "Co", "Co", "Co", "Co", "Co", "Co", "Co", "Co", "Co", "Co", "Co", "Co", "Co", "Co", "Co", "Co", "Co", "Co", "Co", "Co", "Co", "Co", "Co", "Co", "Co", "Co", "Co", "Co", "Co", "Co", "Co", "Co"], "cell": [[7.4136, -0.0, -0.0], [-1.2356, 7.573413, -0.0], [-1.215007, 3.408036, 18.323157]], "positions": [[-0.071308, 6.622977, 14.481164], [2.400143, 10.134631, 14.23582], [1.165683, 8.470798, 15.61734], [-0.070311, 4.372035, 15.399248], [2.402095, 10.296046, 16.721732], [1.16606, 6.199172, 16.549107], [-0.068477, 4.54036, 17.865821], [-0.068237, 8.03134, 17.679883], [2.383431, 2.960263, 0.669732], [2.383671, 6.451243, 0.483794], [1.149134, 4.792431, 1.800508], [-0.086902, 0.695556, 1.627882], [2.385504, 6.619567, 2.950367], [1.149511, 2.520805, 2.732275], [-0.084949, 0.856972, 4.113794], [2.386501, 4.368625, 3.86845], [3.635179, 8.303129, 13.210129], [1.162331, 4.779273, 13.293184], [-0.075213, 2.949952, 12.064503], [-0.074289, 6.498415, 12.054003], [1.15883, 4.775444, 10.830948], [1.159183, 8.288173, 10.879035], [2.392717, 6.615387, 9.615849], [1.15929, 2.550564, 9.904503], [1.155904, 8.441039, 8.445111], [-0.077523, 4.376215, 8.733765], [1.156011, 2.70343, 7.470579], [1.156364, 6.216159, 7.518666], [2.389483, 4.493188, 6.295611], [2.390407, 8.041651, 6.285111], [1.152863, 6.21233, 5.05643], [1.151215, 2.688474, 5.139485], [2.399892, 6.622977, 14.481164], [4.871343, 10.134631, 14.23582], [3.636883, 8.470798, 15.61734], [2.400889, 4.372035, 15.399248], [4.873295, 10.296046, 16.721732], [3.63726, 6.199172, 16.549107], [2.402723, 4.54036, 17.865821], [2.402963, 8.03134, 17.679883], [4.854631, 2.960263, 0.669732], [4.854871, 6.451243, 0.483794], [3.620334, 4.792431, 1.800508], [2.384298, 0.695556, 1.627882], [4.856704, 6.619567, 2.950367], [3.620711, 2.520805, 2.732275], [2.386251, 0.856972, 4.113794], [4.857701, 4.368625, 3.86845], [-1.307221, 8.303129, 13.210129], [3.633531, 4.779273, 13.293184], [2.395987, 2.949952, 12.064503], [2.396911, 6.498415, 12.054003], [3.63003, 4.775444, 10.830948], [3.630383, 8.288173, 10.879035], [4.863917, 6.615387, 9.615849], [3.63049, 2.550564, 9.904503], [3.627104, 8.441039, 8.445111], [2.393677, 4.376215, 8.733765], [3.627211, 2.70343, 7.470579], [3.627564, 6.216159, 7.518666], [4.860683, 4.493188, 6.295611], [4.861607, 8.041651, 6.285111], [3.624063, 6.21233, 5.05643], [3.622415, 2.688474, 5.139485], [4.871092, 6.622977, 14.481164], [-0.071057, 10.134631, 14.23582], [-1.305517, 8.470798, 15.61734], [4.872089, 4.372035, 15.399248], [-0.069105, 10.296046, 16.721732], [-1.30514, 6.199172, 16.549107], [4.873923, 4.54036, 17.865821], [4.874163, 8.03134, 17.679883], [-0.087769, 2.960263, 0.669732], [-0.087529, 6.451243, 0.483794], [6.091534, 4.792431, 1.800508], [4.855498, 0.695556, 1.627882], [-0.085696, 6.619567, 2.950367], [6.091911, 2.520805, 2.732275], [4.857451, 0.856972, 4.113794], [-0.084699, 4.368625, 3.86845], [1.163979, 8.303129, 13.210129], [6.104731, 4.779273, 13.293184], [4.867187, 2.949952, 12.064503], [4.868111, 6.498415, 12.054003], [6.10123, 4.775444, 10.830948], [-1.312017, 8.288173, 10.879035], [-0.078483, 6.615387, 9.615849], [6.10169, 2.550564, 9.904503], [-1.315296, 8.441039, 8.445111], [4.864877, 4.376215, 8.733765], [6.098411, 2.70343, 7.470579], [6.098764, 6.216159, 7.518666], [-0.081717, 4.493188, 6.295611], [-0.080793, 8.041651, 6.285111], [6.095263, 6.21233, 5.05643], [6.093615, 2.688474, 5.139485]]}, "relaxed_by_dft_angstrom": {"symbols": ["Co", "Co", "Co", "Co", "Co", "Co", "Co", "Co", "Co", "Co", "Co", "Co", "Co", "Co", "Co", "Co", "Co", "Co", "Co", "Co", "Co", "Co", "Co", "Co", "Co", "Co", "Co", "Co", "Co", "Co", "Co", "Co", "Co", "Co", "Co", "Co", "Co", "Co", "Co", "Co", "Co", "Co", "Co", "Co", "Co", "Co", "Co", "Co", "Co", "Co", "Co", "Co", "Co", "Co", "Co", "Co", "Co", "Co", "Co", "Co", "Co", "Co", "Co", "Co", "Co", "Co", "Co", "Co", "Co", "Co", "Co", "Co", "Co", "Co", "Co", "Co", "Co", "Co", "Co", "Co", "Co", "Co", "Co", "Co", "Co", "Co", "Co", "Co", "Co", "Co", "Co", "Co", "Co", "Co", "Co", "Co"], "cell": [[7.4136, 0.0, 0.0], [-1.2356, 7.573413, 0.0], [-1.215007, 3.408036, 18.323157]], "positions": [[-0.06932, 6.64885, 14.47396], [2.400984, 10.188951, 14.239893], [1.166637, 8.493924, 15.610114], [-0.069882, 4.396785, 15.414468], [2.402877, 10.306472, 16.720107], [1.166482, 6.215333, 16.553379], [-0.067511, 4.54457, 17.866509], [-0.068581, 8.035026, 17.674411], [2.383775, 2.956576, 0.675203], [2.382705, 6.447033, 0.483105], [1.148712, 4.776269, 1.796236], [-0.087683, 0.68513, 1.629508], [2.385076, 6.594818, 2.935146], [1.148557, 2.497679, 2.739501], [-0.08579, 0.802652, 4.109722], [2.384514, 4.342753, 3.875654], [3.637808, 8.35349, 13.205769], [1.164238, 4.825351, 13.292336], [-0.073833, 2.960245, 12.063854], [-0.073758, 6.544958, 12.053278], [1.159217, 4.806254, 10.841246], [1.15712, 8.32475, 10.874947], [2.392562, 6.612077, 9.636264], [1.158405, 2.586865, 9.895426], [1.156789, 8.404738, 8.454189], [-0.077368, 4.379525, 8.713351], [1.158074, 2.666853, 7.474667], [1.155977, 6.185349, 7.508368], [2.388952, 4.446644, 6.296336], [2.389027, 8.031358, 6.285761], [1.150956, 6.166251, 5.057279], [1.148586, 2.638112, 5.143846], [2.40188, 6.64885, 14.47396], [4.872184, 10.188951, 14.239893], [3.637837, 8.493924, 15.610114], [2.401318, 4.396785, 15.414468], [4.874077, 10.306472, 16.720107], [3.637682, 6.215333, 16.553379], [2.403689, 4.54457, 17.866509], [2.402619, 8.035026, 17.674411], [4.854975, 2.956576, 0.675203], [4.853905, 6.447033, 0.483105], [3.619912, 4.776269, 1.796236], [2.383517, 0.68513, 1.629508], [4.856276, 6.594818, 2.935146], [3.619757, 2.497679, 2.739501], [2.38541, 0.802652, 4.109722], [4.855714, 4.342753, 3.875654], [-1.304592, 8.35349, 13.205769], [3.635438, 4.825351, 13.292336], [2.397367, 2.960245, 12.063854], [2.397442, 6.544958, 12.053278], [3.630417, 4.806254, 10.841246], [3.62832, 8.32475, 10.874947], [4.863762, 6.612077, 9.636264], [3.629605, 2.586865, 9.895426], [3.627989, 8.404738, 8.454189], [2.393832, 4.379525, 8.713351], [3.629274, 2.666853, 7.474667], [3.627177, 6.185349, 7.508368], [4.860152, 4.446644, 6.296336], [4.860227, 8.031358, 6.285761], [3.622156, 6.166251, 5.057279], [3.619786, 2.638112, 5.143846], [4.87308, 6.64885, 14.47396], [-0.070216, 10.188951, 14.239893], [-1.304563, 8.493924, 15.610114], [4.872518, 4.396785, 15.414468], [-0.068323, 10.306472, 16.720107], [-1.304718, 6.215333, 16.553379], [4.874889, 4.54457, 17.866509], [4.873819, 8.035026, 17.674411], [-0.087425, 2.956576, 0.675203], [-0.088495, 6.447033, 0.483105], [6.091112, 4.776269, 1.796236], [4.854717, 0.68513, 1.629508], [-0.086124, 6.594818, 2.935146], [6.090957, 2.497679, 2.739501], [4.85661, 0.802652, 4.109722], [-0.086686, 4.342753, 3.875654], [1.166608, 8.35349, 13.205769], [6.106638, 4.825351, 13.292336], [4.868567, 2.960245, 12.063854], [4.868642, 6.544958, 12.053278], [6.101617, 4.806254, 10.841246], [-1.31408, 8.32475, 10.874947], [-0.078638, 6.612077, 9.636264], [6.100805, 2.586865, 9.895426], [-1.314411, 8.404738, 8.454189], [4.865032, 4.379525, 8.713351], [6.100474, 2.666853, 7.474667], [6.098377, 6.185349, 7.508368], [-0.082248, 4.446644, 6.296336], [-0.082173, 8.031358, 6.285761], [6.093356, 6.166251, 5.057279], [6.090986, 2.638112, 5.143846]]}}, {"cell": "(10-13) twin boundary with one Sc", "site": "in place of one Co, 0.1 Å from site 4, with like sites only 2.47 Å apart, 12 neighbours at 2.54–2.70 Å and the next at 3.37, -0.4 µB", "energy_from_the_grain_eV": -0.637, "dft_version": "0.2.0", "k_mesh": [5, 4, 2], "energy_eV": -489633.25004590687, "stress_GPa": [[-0.6439, -0.0242, 0.0238], [-0.0242, -1.5185, 0.7081], [0.0238, 0.7081, -3.4694]], "total_site_moment_bohr_magnetons": 179.11, "start_made_by": "relaxation in the learned potential PET-OMat", "start_angstrom": {"symbols": ["Co", "Co", "Co", "Co", "Co", "Co", "Co", "Co", "Co", "Co", "Co", "Co", "Co", "Co", "Co", "Co", "Co", "Co", "Co", "Co", "Co", "Co", "Co", "Co", "Co", "Co", "Co", "Co", "Co", "Sc", "Co", "Co", "Co", "Co", "Co", "Co", "Co", "Co", "Co", "Co", "Co", "Co", "Co", "Co", "Co", "Co", "Co", "Co", "Co", "Co", "Co", "Co", "Co", "Co", "Co", "Co", "Co", "Co", "Co", "Co", "Co", "Co", "Co", "Co", "Co", "Co", "Co", "Co", "Co", "Co", "Co", "Co", "Co", "Co", "Co", "Co", "Co", "Co", "Co", "Co", "Co", "Co", "Co", "Co", "Co", "Co", "Co", "Co", "Co", "Co", "Co", "Co", "Co", "Co", "Co", "Co"], "cell": [[7.4136, 0.0, 0.0], [-1.2356, 7.573413, 0.0], [-1.215007, 3.408036, 18.323157]], "positions": [[-0.066844, 6.656399, 14.484372], [2.403665, 10.196417, 14.251971], [1.169118, 8.500565, 15.620404], [-0.067156, 4.402859, 15.419828], [2.40396, 10.312751, 16.722987], [1.168276, 6.221168, 16.554216], [-0.067888, 4.550224, 17.858165], [-0.067766, 8.039973, 17.670753], [2.382275, 2.962708, 0.665832], [2.383163, 6.449996, 0.478265], [1.146181, 4.783693, 1.782536], [-0.083958, 0.689397, 1.619387], [2.385458, 6.605629, 2.94076], [1.141494, 2.509313, 2.725673], [-0.083406, 0.787875, 4.101237], [2.362431, 4.36051, 3.84607], [3.641223, 8.357564, 13.235403], [1.166183, 4.832122, 13.307032], [-0.072311, 2.965668, 12.084128], [-0.073819, 6.54975, 12.074127], [1.157461, 4.815599, 10.863396], [1.150967, 8.331339, 10.919241], [2.392616, 6.629882, 9.642762], [1.150702, 2.59883, 9.91885], [1.128317, 8.433462, 8.565932], [-0.078972, 4.355624, 8.719478], [1.189058, 2.636144, 7.470776], [1.119453, 6.147747, 7.554375], [2.38185, 4.485417, 6.301542], [2.390989, 8.16651, 6.29194], [1.113621, 6.12674, 5.021319], [1.179731, 2.602508, 5.155826], [2.404919, 6.65282, 14.485498], [4.874942, 10.194784, 14.250185], [3.639038, 8.50048, 15.621096], [2.403228, 4.401771, 15.419218], [4.876154, 10.311901, 16.71825], [3.640659, 6.220528, 16.554199], [2.404628, 4.552817, 17.856286], [2.404081, 8.038613, 17.67313], [4.857783, 2.963727, 0.664832], [4.857753, 6.448872, 0.47231], [3.618845, 4.786276, 1.783933], [2.383436, 0.68571, 1.599168], [4.862042, 6.597828, 2.910105], [3.620876, 2.500986, 2.715802], [2.356948, 0.823224, 4.008312], [4.879229, 4.356524, 3.844912], [-1.300702, 8.360989, 13.212851], [3.637557, 4.832593, 13.306847], [2.396552, 2.969448, 12.083895], [2.397813, 6.549044, 12.068704], [3.629787, 4.819473, 10.862884], [3.627138, 8.334441, 10.924389], [4.866998, 6.61821, 9.667796], [3.629032, 2.593152, 9.926325], [3.655102, 8.436072, 8.566695], [2.371991, 4.399641, 8.75325], [3.62336, 2.792877, 7.556585], [3.658593, 6.14518, 7.557134], [4.871568, 4.433476, 6.300261], [4.936804, 7.977251, 6.288906], [3.653796, 6.123783, 5.018439], [3.613044, 2.770072, 5.068593], [4.877523, 6.655777, 14.485078], [-0.067756, 10.194774, 14.250418], [-1.302166, 8.500951, 15.612611], [4.874404, 4.402609, 15.420136], [-0.066427, 10.312112, 16.721169], [-1.301841, 6.221794, 16.55287], [4.879669, 4.549859, 17.859094], [4.877067, 8.038552, 17.668706], [-0.08549, 2.959714, 0.663477], [-0.089042, 6.451124, 0.471635], [6.095937, 4.776169, 1.778789], [4.855341, 0.687167, 1.59607], [-0.090976, 6.583474, 2.915638], [6.099793, 2.502278, 2.721965], [4.883158, 0.824144, 4.007506], [-0.088676, 4.317888, 3.87676], [1.172885, 8.358821, 13.232632], [6.109207, 4.831792, 13.309044], [4.870216, 2.970163, 12.084656], [4.871815, 6.549184, 12.073653], [6.105437, 4.808561, 10.867127], [-1.311825, 8.328309, 10.886409], [-0.08305, 6.60065, 9.663468], [6.108615, 2.591317, 9.921822], [-1.311364, 8.389746, 8.464555], [4.889605, 4.393644, 8.752034], [6.074607, 2.627734, 7.472589], [6.102751, 6.154508, 7.532054], [-0.084756, 4.413691, 6.29865], [-0.157465, 7.987118, 6.287045], [6.097283, 6.136202, 5.041401], [6.061193, 2.594213, 5.151839]]}, "relaxed_by_dft_angstrom": {"symbols": ["Co", "Co", "Co", "Co", "Co", "Co", "Co", "Co", "Co", "Co", "Co", "Co", "Co", "Co", "Co", "Co", "Co", "Co", "Co", "Co", "Co", "Co", "Co", "Co", "Co", "Co", "Co", "Co", "Co", "Sc", "Co", "Co", "Co", "Co", "Co", "Co", "Co", "Co", "Co", "Co", "Co", "Co", "Co", "Co", "Co", "Co", "Co", "Co", "Co", "Co", "Co", "Co", "Co", "Co", "Co", "Co", "Co", "Co", "Co", "Co", "Co", "Co", "Co", "Co", "Co", "Co", "Co", "Co", "Co", "Co", "Co", "Co", "Co", "Co", "Co", "Co", "Co", "Co", "Co", "Co", "Co", "Co", "Co", "Co", "Co", "Co", "Co", "Co", "Co", "Co", "Co", "Co", "Co", "Co", "Co", "Co"], "cell": [[7.4136, 0.0, 0.0], [-1.2356, 7.573413, 0.0], [-1.215007, 3.408036, 18.323157]], "positions": [[-0.066269, 6.651004, 14.485498], [2.403998, 10.191587, 14.255273], [1.169807, 8.499336, 15.620063], [-0.066905, 4.400634, 15.419242], [2.404256, 10.312618, 16.723078], [1.16759, 6.21759, 16.556956], [-0.068722, 4.550909, 17.854801], [-0.068335, 8.039284, 17.670822], [2.381618, 2.965323, 0.663643], [2.383169, 6.447503, 0.480046], [1.147202, 4.789011, 1.775914], [-0.084265, 0.690448, 1.624815], [2.387957, 6.617573, 2.938057], [1.139798, 2.511595, 2.723581], [-0.083188, 0.79535, 4.099582], [2.362092, 4.359882, 3.839614], [3.640288, 8.348194, 13.248211], [1.166283, 4.822183, 13.302015], [-0.071635, 2.956456, 12.086071], [-0.075389, 6.543752, 12.078741], [1.159606, 4.808968, 10.867668], [1.148493, 8.327801, 10.92938], [2.395529, 6.63994, 9.639811], [1.149181, 2.596506, 9.919101], [1.133845, 8.454955, 8.583884], [-0.079936, 4.356766, 8.723652], [1.19069, 2.640767, 7.470323], [1.108203, 6.151747, 7.551374], [2.370789, 4.519174, 6.301739], [2.394331, 8.134005, 6.291966], [1.104415, 6.131012, 5.021652], [1.183119, 2.607567, 5.153139], [2.405051, 6.644709, 14.485381], [4.876813, 10.189171, 14.250786], [3.638359, 8.498507, 15.621154], [2.403005, 4.398244, 15.420239], [4.876796, 10.312808, 16.712312], [3.640561, 6.215981, 16.557466], [2.404535, 4.558083, 17.84811], [2.403914, 8.035993, 17.675869], [4.85823, 2.965777, 0.661396], [4.858932, 6.448273, 0.472568], [3.61811, 4.791383, 1.785546], [2.38199, 0.683435, 1.597299], [4.862813, 6.600055, 2.907168], [3.621763, 2.49772, 2.71955], [2.359248, 0.841315, 3.997767], [4.881842, 4.355293, 3.843861], [-1.299252, 8.353579, 13.213612], [3.638695, 4.821864, 13.302243], [2.398752, 2.963552, 12.083358], [2.398091, 6.537928, 12.068502], [3.628202, 4.814555, 10.862451], [3.625933, 8.332419, 10.936186], [4.862841, 6.619041, 9.669048], [3.627483, 2.58748, 9.923197], [3.649436, 8.460944, 8.58588], [2.371716, 4.399972, 8.757335], [3.617696, 2.808483, 7.550079], [3.666125, 6.142917, 7.556681], [4.886838, 4.44643, 6.299539], [4.943684, 7.976126, 6.289115], [3.659835, 6.119219, 5.018247], [3.607181, 2.792367, 5.069309], [4.877587, 6.648681, 14.484883], [-0.068779, 10.18906, 14.252627], [-1.302201, 8.497845, 15.608863], [4.874028, 4.39959, 15.421883], [-0.066209, 10.312156, 16.718954], [-1.302101, 6.21911, 16.553943], [4.880384, 4.549974, 17.857059], [4.877645, 8.037478, 17.668758], [-0.085244, 2.961555, 0.655671], [-0.089945, 6.455174, 0.466121], [6.096184, 4.781, 1.772694], [4.855742, 0.6846, 1.594515], [-0.093167, 6.580605, 2.914444], [6.102073, 2.502633, 2.72166], [4.880729, 0.842928, 3.997969], [-0.089605, 4.320456, 3.871502], [1.17589, 8.350391, 13.243331], [6.110299, 4.821615, 13.30497], [4.869457, 2.965044, 12.086311], [4.873507, 6.539708, 12.076659], [6.103526, 4.802959, 10.871625], [-1.313324, 8.320264, 10.881806], [-0.082417, 6.596774, 9.662021], [6.107574, 2.588327, 9.922062], [-1.310947, 8.394756, 8.462215], [4.889152, 4.391949, 8.75249], [6.078092, 2.629869, 7.475317], [6.10431, 6.158714, 7.530932], [-0.088093, 4.407529, 6.295062], [-0.162986, 7.98623, 6.288647], [6.098378, 6.144841, 5.044423], [6.062362, 2.596109, 5.149892]]}}, {"cell": "(10-13) twin boundary with one Sc", "site": "in place of one Co, 0.1 Å from site 7, with like sites only 2.45 Å apart, 12 neighbours at 2.52–2.66 Å and the next at 3.36, -0.3 µB", "energy_from_the_grain_eV": -0.313, "dft_version": "0.2.0", "k_mesh": [5, 4, 2], "energy_eV": -489632.9198770563, "stress_GPa": [[-0.5568, -0.0202, -0.0006], [-0.0202, -2.0258, 0.7119], [-0.0006, 0.7119, -3.6212]], "total_site_moment_bohr_magnetons": 179.26, "start_made_by": "relaxation in the learned potential PET-OMat", "start_angstrom": {"symbols": ["Co", "Co", "Co", "Co", "Co", "Co", "Co", "Co", "Co", "Co", "Co", "Co", "Co", "Co", "Co", "Co", "Co", "Sc", "Co", "Co", "Co", "Co", "Co", "Co", "Co", "Co", "Co", "Co", "Co", "Co", "Co", "Co", "Co", "Co", "Co", "Co", "Co", "Co", "Co", "Co", "Co", "Co", "Co", "Co", "Co", "Co", "Co", "Co", "Co", "Co", "Co", "Co", "Co", "Co", "Co", "Co", "Co", "Co", "Co", "Co", "Co", "Co", "Co", "Co", "Co", "Co", "Co", "Co", "Co", "Co", "Co", "Co", "Co", "Co", "Co", "Co", "Co", "Co", "Co", "Co", "Co", "Co", "Co", "Co", "Co", "Co", "Co", "Co", "Co", "Co", "Co", "Co", "Co", "Co", "Co", "Co"], "cell": [[7.4136, 0.0, 0.0], [-1.2356, 7.573413, 0.0], [-1.215007, 3.408036, 18.323157]], "positions": [[-0.103659, 6.703485, 14.526376], [2.375241, 10.225188, 14.234008], [1.185551, 8.490418, 15.647487], [-0.09727, 4.387018, 15.514732], [2.411541, 10.300802, 16.749836], [1.170985, 6.208046, 16.547535], [-0.06429, 4.550712, 17.907414], [-0.064849, 8.032381, 17.693513], [2.38581, 2.960951, 0.685144], [2.386026, 6.446933, 0.503412], [1.149613, 4.778263, 1.80743], [-0.088306, 0.686276, 1.647152], [2.386022, 6.595157, 2.944192], [1.150708, 2.498799, 2.744075], [-0.08611, 0.803687, 4.113973], [2.384017, 4.343587, 3.877203], [3.648832, 8.395683, 13.215249], [1.171074, 4.78399, 13.263525], [-0.111785, 2.858517, 11.991396], [-0.119446, 6.632594, 12.005888], [1.158026, 4.823029, 10.717978], [1.153127, 8.310327, 10.840811], [2.39849, 6.62049, 9.610264], [1.158367, 2.593465, 9.867665], [1.157349, 8.408695, 8.436661], [-0.090896, 4.379217, 8.684559], [1.158197, 2.669004, 7.457939], [1.15629, 6.186045, 7.49496], [2.3885, 4.449127, 6.285492], [2.388979, 8.031363, 6.280956], [1.150803, 6.167889, 5.054639], [1.145973, 2.638703, 5.13849], [2.449998, 6.704512, 14.520662], [4.901918, 10.240627, 14.23745], [3.645619, 8.528114, 15.61981], [2.438076, 4.38791, 15.515168], [4.870966, 10.308114, 16.754565], [3.647796, 6.230388, 16.583542], [2.407421, 4.551429, 17.905479], [2.407764, 8.032916, 17.695719], [4.858187, 2.960267, 0.69633], [4.854557, 6.449359, 0.506383], [3.620821, 4.777313, 1.80889], [2.385747, 0.683908, 1.648716], [4.856258, 6.594698, 2.945754], [3.619768, 2.498988, 2.746483], [2.385289, 0.804135, 4.114168], [4.854714, 4.343041, 3.882877], [-1.31003, 8.362868, 13.211191], [3.709639, 4.858993, 13.317307], [2.430036, 2.826401, 12.001786], [2.452218, 6.635182, 12.006552], [3.600915, 4.805415, 10.875176], [3.631587, 8.356365, 10.861924], [4.856394, 6.605777, 9.634589], [3.63437, 2.598202, 9.867996], [3.63061, 8.405709, 8.44362], [2.407247, 4.381072, 8.685456], [3.63488, 2.668008, 7.463875], [3.629277, 6.188837, 7.498373], [4.85895, 4.448488, 6.298697], [4.858681, 8.03298, 6.279208], [3.622244, 6.166525, 5.056965], [3.616676, 2.638734, 5.142396], [4.874028, 6.672265, 14.496947], [-0.062052, 10.081618, 14.340544], [-1.322422, 8.495813, 15.646547], [4.874878, 4.404249, 15.451453], [-0.065895, 10.310396, 16.752789], [-1.307687, 6.219372, 16.586665], [4.87524, 4.547699, 17.891504], [4.872816, 8.041308, 17.701457], [-0.088349, 2.96241, 0.695147], [-0.087257, 6.446615, 0.504867], [6.090777, 4.778935, 1.811899], [4.857627, 0.685895, 1.648044], [-0.086164, 6.595696, 2.944282], [6.091858, 2.498957, 2.749857], [4.855745, 0.803845, 4.114334], [-0.086633, 4.343578, 3.877463], [1.175336, 8.304298, 13.226004], [6.041767, 4.868759, 13.315244], [4.86943, 2.986304, 12.065378], [4.865234, 6.584644, 12.049086], [6.124504, 4.814649, 10.86964], [-1.318244, 8.321952, 10.838981], [-0.082327, 6.615335, 9.602895], [6.092898, 2.607085, 9.865265], [-1.318755, 8.409517, 8.438204], [4.863569, 4.389966, 8.721367], [6.095496, 2.668566, 7.463158], [6.093609, 6.189082, 7.499105], [-0.083658, 4.450062, 6.285577], [-0.083323, 8.030908, 6.279839], [6.09205, 6.166713, 5.057095], [6.089137, 2.63937, 5.142588]]}, "relaxed_by_dft_angstrom": {"symbols": ["Co", "Co", "Co", "Co", "Co", "Co", "Co", "Co", "Co", "Co", "Co", "Co", "Co", "Co", "Co", "Co", "Co", "Sc", "Co", "Co", "Co", "Co", "Co", "Co", "Co", "Co", "Co", "Co", "Co", "Co", "Co", "Co", "Co", "Co", "Co", "Co", "Co", "Co", "Co", "Co", "Co", "Co", "Co", "Co", "Co", "Co", "Co", "Co", "Co", "Co", "Co", "Co", "Co", "Co", "Co", "Co", "Co", "Co", "Co", "Co", "Co", "Co", "Co", "Co", "Co", "Co", "Co", "Co", "Co", "Co", "Co", "Co", "Co", "Co", "Co", "Co", "Co", "Co", "Co", "Co", "Co", "Co", "Co", "Co", "Co", "Co", "Co", "Co", "Co", "Co", "Co", "Co", "Co", "Co", "Co", "Co"], "cell": [[7.4136, 0.0, 0.0], [-1.2356, 7.573413, 0.0], [-1.215007, 3.408036, 18.323157]], "positions": [[-0.11409, 6.722475, 14.529217], [2.370417, 10.227731, 14.237143], [1.18668, 8.496311, 15.656398], [-0.096648, 4.378792, 15.52917], [2.41404, 10.30589, 16.748429], [1.17024, 6.20436, 16.54254], [-0.064253, 4.555076, 17.911984], [-0.063956, 8.02575, 17.697772], [2.385601, 2.966751, 0.683123], [2.387637, 6.445426, 0.507218], [1.150248, 4.780975, 1.807883], [-0.08908, 0.685898, 1.652397], [2.386108, 6.598483, 2.942837], [1.151249, 2.499628, 2.747522], [-0.085484, 0.807175, 4.113724], [2.382754, 4.346651, 3.877794], [3.650096, 8.411319, 13.213645], [1.171437, 4.767016, 13.270557], [-0.096757, 2.846797, 11.98225], [-0.119589, 6.623744, 12.004602], [1.157395, 4.824246, 10.696799], [1.155499, 8.288639, 10.826281], [2.399588, 6.618837, 9.598653], [1.160716, 2.593579, 9.872814], [1.1583, 8.414343, 8.429145], [-0.094953, 4.379746, 8.679607], [1.15802, 2.676973, 7.461766], [1.156399, 6.192809, 7.497563], [2.389576, 4.454518, 6.281155], [2.387729, 8.03625, 6.280365], [1.150351, 6.175535, 5.056504], [1.14593, 2.646608, 5.136508], [2.460687, 6.714425, 14.527186], [4.905358, 10.247911, 14.240988], [3.646055, 8.529717, 15.617769], [2.439342, 4.377791, 15.52962], [4.869757, 10.315497, 16.752121], [3.648621, 6.234798, 16.587257], [2.407378, 4.554789, 17.910287], [2.407299, 8.025391, 17.707784], [4.858947, 2.956327, 0.705648], [4.854773, 6.451806, 0.511298], [3.621259, 4.780161, 1.808603], [2.38581, 0.679707, 1.658678], [4.856594, 6.59743, 2.944338], [3.618658, 2.5013, 2.748445], [2.385057, 0.806881, 4.117256], [4.854583, 4.346783, 3.883538], [-1.318483, 8.35679, 13.206813], [3.718416, 4.847137, 13.310263], [2.415788, 2.80146, 12.003129], [2.456529, 6.629092, 12.007533], [3.593162, 4.786745, 10.887435], [3.635001, 8.363248, 10.86435], [4.852875, 6.587278, 9.637915], [3.6312, 2.58885, 9.855927], [3.632562, 8.404401, 8.444088], [2.410548, 4.383678, 8.679631], [3.637901, 2.669754, 7.46031], [3.629491, 6.197923, 7.4891], [4.858678, 4.454199, 6.297432], [4.859158, 8.040291, 6.27559], [3.621559, 6.174203, 5.056442], [3.61727, 2.647104, 5.136838], [4.872552, 6.686982, 14.508174], [-0.056876, 10.058649, 14.346656], [-1.325175, 8.497075, 15.648016], [4.873646, 4.412562, 15.455252], [-0.066252, 10.314621, 16.7571], [-1.30856, 6.217441, 16.592476], [4.875099, 4.54884, 17.892282], [4.872658, 8.036683, 17.713059], [-0.089199, 2.964329, 0.69705], [-0.088596, 6.446753, 0.510517], [6.090804, 4.782262, 1.811428], [4.857538, 0.684375, 1.65484], [-0.086005, 6.599752, 2.942755], [6.092224, 2.500259, 2.756169], [4.855402, 0.808659, 4.112917], [-0.085035, 4.347292, 3.878091], [1.179265, 8.278079, 13.230357], [6.035969, 4.863216, 13.30887], [4.870497, 2.988121, 12.049553], [4.861715, 6.582789, 12.050209], [6.128855, 4.801334, 10.881429], [-1.324298, 8.305096, 10.822338], [-0.084275, 6.612261, 9.586387], [6.091083, 2.596784, 9.85294], [-1.31921, 8.4108, 8.434105], [4.864976, 4.394367, 8.715101], [6.096623, 2.669725, 7.458219], [6.093435, 6.196864, 7.491103], [-0.08459, 4.456117, 6.28174], [-0.082948, 8.03585, 6.278226], [6.091562, 6.173984, 5.057147], [6.088819, 2.647854, 5.138803]]}}, {"cell": "(10-13) twin boundary with one Sc", "site": "in place of one Co, 0.2 Å from site 1, with like sites only 2.33 Å apart, 11 neighbours at 2.44–2.66 Å and the next at 3.27, -0.3 µB", "energy_from_the_grain_eV": -0.266, "dft_version": "0.2.0", "k_mesh": [5, 4, 2], "energy_eV": -489632.8966991638, "stress_GPa": [[-0.3005, -0.0469, 0.0293], [-0.0469, -2.3369, 0.3307], [0.0293, 0.3307, -3.0327]], "total_site_moment_bohr_magnetons": 179.16, "start_made_by": "relaxation in the learned potential PET-OMat", "start_angstrom": {"symbols": ["Co", "Co", "Co", "Co", "Co", "Co", "Co", "Co", "Co", "Co", "Co", "Co", "Co", "Co", "Co", "Co", "Co", "Co", "Co", "Co", "Co", "Co", "Co", "Co", "Co", "Co", "Co", "Co", "Co", "Co", "Co", "Co", "Co", "Co", "Co", "Co", "Co", "Co", "Co", "Co", "Co", "Co", "Co", "Co", "Co", "Co", "Co", "Co", "Co", "Co", "Co", "Co", "Co", "Co", "Co", "Co", "Co", "Co", "Co", "Co", "Co", "Co", "Co", "Sc", "Co", "Co", "Co", "Co", "Co", "Co", "Co", "Co", "Co", "Co", "Co", "Co", "Co", "Co", "Co", "Co", "Co", "Co", "Co", "Co", "Co", "Co", "Co", "Co", "Co", "Co", "Co", "Co", "Co", "Co", "Co", "Co"], "cell": [[7.4136, 0.0, 0.0], [-1.2356, 7.573413, 0.0], [-1.215007, 3.408036, 18.323157]], "positions": [[-0.066549, 6.661292, 14.479478], [2.403641, 10.198883, 14.248145], [1.169031, 8.501308, 15.612987], [-0.06791, 4.4042, 15.416666], [2.404815, 10.3105, 16.717734], [1.168695, 6.21851, 16.549248], [-0.067709, 4.545934, 17.857332], [-0.068268, 8.034493, 17.664364], [2.380885, 2.953862, 0.659806], [2.385481, 6.441161, 0.471092], [1.148047, 4.770009, 1.771953], [-0.087375, 0.693033, 1.616541], [2.385231, 6.583525, 2.912198], [1.16739, 2.495835, 2.742479], [-0.084396, 0.791097, 4.086256], [2.36435, 4.371135, 3.843849], [3.642637, 8.364939, 13.219362], [1.164303, 4.839234, 13.304031], [-0.073593, 2.970959, 12.067941], [-0.074487, 6.559936, 12.06551], [1.151738, 4.819009, 10.860308], [1.144322, 8.336512, 10.890755], [2.392255, 6.640152, 9.664613], [1.157887, 2.599712, 9.893708], [1.15635, 8.404358, 8.460683], [-0.083623, 4.369481, 8.712141], [1.196199, 2.679118, 7.447659], [1.126885, 6.176808, 7.550112], [2.35053, 4.511794, 6.358678], [2.393828, 7.849165, 6.355642], [1.14231, 6.147021, 5.045929], [1.062545, 2.660993, 5.115112], [2.404922, 6.659437, 14.481578], [4.876636, 10.198413, 14.246365], [3.639051, 8.500876, 15.614159], [2.402603, 4.402948, 15.416436], [4.875375, 10.309382, 16.716127], [3.640355, 6.217694, 16.549574], [2.405541, 4.544797, 17.855968], [2.404515, 8.03404, 17.669379], [4.85976, 2.952716, 0.659406], [4.855909, 6.443246, 0.471636], [3.62177, 4.759468, 1.791932], [2.385338, 0.678444, 1.603396], [4.863895, 6.579747, 2.90925], [3.621383, 2.487446, 2.687508], [2.342263, 0.730265, 4.046304], [4.880601, 4.373295, 3.847069], [-1.299576, 8.367611, 13.20814], [3.637678, 4.83956, 13.307189], [2.390636, 2.97976, 12.088853], [2.395106, 6.559397, 12.069797], [3.632206, 4.83523, 10.871057], [3.630329, 8.340597, 10.899093], [4.867258, 6.64356, 9.659937], [3.629372, 2.605567, 9.988591], [3.627983, 8.403743, 8.461307], [2.377583, 4.421544, 8.766029], [3.631329, 2.721014, 7.698405], [3.645224, 6.168434, 7.552661], [4.909798, 4.509004, 6.354739], [4.824836, 8.053957, 6.264109], [3.628397, 6.096342, 5.050275], [3.620982, 2.524286, 5.289973], [4.877732, 6.660609, 14.481256], [-0.069584, 10.198346, 14.246428], [-1.30253, 8.501284, 15.608726], [4.875503, 4.404024, 15.417035], [-0.066803, 10.309967, 16.717599], [-1.302123, 6.219048, 16.553392], [4.878263, 4.543968, 17.858397], [4.876645, 8.034094, 17.663995], [-0.086675, 2.953195, 0.675065], [-0.089786, 6.446618, 0.468116], [6.092255, 4.764548, 1.769559], [4.855908, 0.676421, 1.607305], [-0.091079, 6.584159, 2.903066], [6.069757, 2.492062, 2.746177], [4.900063, 0.710827, 4.059742], [-0.090595, 4.374629, 3.844382], [1.172205, 8.366384, 13.21542], [6.110324, 4.839174, 13.304595], [4.875793, 2.980149, 12.090208], [4.874232, 6.560394, 12.068927], [6.107497, 4.817897, 10.861509], [-1.312715, 8.343855, 10.877187], [-0.085751, 6.618127, 9.652429], [6.098509, 2.596321, 9.894571], [-1.313096, 8.437218, 8.447564], [4.887098, 4.423304, 8.762593], [6.062747, 2.670524, 7.445604], [6.107091, 6.228149, 7.517031], [-0.087592, 4.460255, 6.295571], [-0.050013, 8.070961, 6.263884], [6.098641, 6.187047, 5.058157], [6.178333, 2.65164, 5.116236]]}, "relaxed_by_dft_angstrom": {"symbols": ["Co", "Co", "Co", "Co", "Co", "Co", "Co", "Co", "Co", "Co", "Co", "Co", "Co", "Co", "Co", "Co", "Co", "Co", "Co", "Co", "Co", "Co", "Co", "Co", "Co", "Co", "Co", "Co", "Co", "Co", "Co", "Co", "Co", "Co", "Co", "Co", "Co", "Co", "Co", "Co", "Co", "Co", "Co", "Co", "Co", "Co", "Co", "Co", "Co", "Co", "Co", "Co", "Co", "Co", "Co", "Co", "Co", "Co", "Co", "Co", "Co", "Co", "Co", "Sc", "Co", "Co", "Co", "Co", "Co", "Co", "Co", "Co", "Co", "Co", "Co", "Co", "Co", "Co", "Co", "Co", "Co", "Co", "Co", "Co", "Co", "Co", "Co", "Co", "Co", "Co", "Co", "Co", "Co", "Co", "Co", "Co"], "cell": [[7.4136, 0.0, 0.0], [-1.2356, 7.573413, 0.0], [-1.215007, 3.408036, 18.323157]], "positions": [[-0.067351, 6.655642, 14.480644], [2.403599, 10.193548, 14.245151], [1.168815, 8.495914, 15.612226], [-0.068227, 4.400796, 15.417271], [2.405205, 10.306554, 16.71733], [1.16949, 6.21537, 16.54835], [-0.067991, 4.545605, 17.857314], [-0.069707, 8.038118, 17.65849], [2.378585, 2.950861, 0.658334], [2.383806, 6.44303, 0.464911], [1.14784, 4.768973, 1.772925], [-0.088367, 0.698794, 1.621077], [2.385192, 6.57502, 2.912523], [1.168502, 2.503385, 2.742117], [-0.082134, 0.790979, 4.084194], [2.362576, 4.38012, 3.836352], [3.642164, 8.35573, 13.22126], [1.164365, 4.832032, 13.302047], [-0.07403, 2.964471, 12.070558], [-0.075486, 6.555599, 12.068474], [1.153105, 4.810131, 10.865743], [1.139437, 8.327057, 10.88785], [2.3929, 6.634487, 9.658869], [1.157693, 2.599199, 9.902481], [1.15535, 8.408876, 8.456391], [-0.086659, 4.368438, 8.718466], [1.181769, 2.683044, 7.447701], [1.12031, 6.183184, 7.553418], [2.343667, 4.520883, 6.364485], [2.396753, 7.830423, 6.364649], [1.143944, 6.168405, 5.047871], [1.061901, 2.67633, 5.115448], [2.404813, 6.65246, 14.48034], [4.875637, 10.192606, 14.246558], [3.638472, 8.49549, 15.612696], [2.402304, 4.398244, 15.413929], [4.876101, 10.307716, 16.714223], [3.638187, 6.215609, 16.546771], [2.405608, 4.543695, 17.856902], [2.404713, 8.03373, 17.666934], [4.863177, 2.949342, 0.656166], [4.857993, 6.447572, 0.469429], [3.620993, 4.758058, 1.792516], [2.3869, 0.675843, 1.608113], [4.866717, 6.577104, 2.913358], [3.622156, 2.504847, 2.661265], [2.339818, 0.73635, 4.045624], [4.883724, 4.388484, 3.8382], [-1.299803, 8.360858, 13.207236], [3.637897, 4.82936, 13.307406], [2.390488, 2.974115, 12.09038], [2.394212, 6.553924, 12.065744], [3.631328, 4.827473, 10.871053], [3.630746, 8.33026, 10.895553], [4.865919, 6.640744, 9.661305], [3.627907, 2.600466, 10.005502], [3.630623, 8.410808, 8.458698], [2.379797, 4.417393, 8.768801], [3.631407, 2.728727, 7.715809], [3.646895, 6.173293, 7.560557], [4.918587, 4.511265, 6.358326], [4.828293, 8.06436, 6.258208], [3.627268, 6.110547, 5.04939], [3.62413, 2.538934, 5.282555], [4.877318, 6.65512, 14.481915], [-0.069168, 10.192307, 14.246425], [-1.30276, 8.498531, 15.603674], [4.874781, 4.40157, 15.413963], [-0.067447, 10.308648, 16.716769], [-1.302999, 6.214712, 16.555458], [4.877801, 4.543119, 17.857325], [4.876765, 8.039067, 17.656312], [-0.087186, 2.95454, 0.667546], [-0.090984, 6.447615, 0.472251], [6.09513, 4.75975, 1.76945], [4.854538, 0.676137, 1.606645], [-0.091923, 6.586368, 2.89773], [6.066088, 2.496601, 2.747754], [4.903737, 0.71656, 4.059606], [-0.090871, 4.389514, 3.855595], [1.172797, 8.357548, 13.217605], [6.111752, 4.832513, 13.302446], [4.877461, 2.975207, 12.092637], [4.875493, 6.554215, 12.070024], [6.104636, 4.811196, 10.867939], [-1.313016, 8.339538, 10.872477], [-0.086827, 6.611064, 9.652538], [6.095333, 2.596188, 9.902239], [-1.313118, 8.432615, 8.449032], [4.883508, 4.421437, 8.763857], [6.078143, 2.672044, 7.441092], [6.107783, 6.231358, 7.514304], [-0.085772, 4.472974, 6.301328], [-0.051045, 8.082487, 6.258628], [6.098074, 6.20763, 5.066417], [6.186712, 2.662141, 5.11483]]}}, {"cell": "clean Σ7(0001) twist boundary", "dft_version": "0.2.0", "k_mesh": [5, 5, 2], "energy_eV": -431046.17620130535, "stress_GPa": [[-1.3442, -0.006, 0.0108], [-0.006, -1.329, -0.0313], [0.0108, -0.0313, -3.2466]], "total_site_moment_bohr_magnetons": 160.09, "start_made_by": "relaxation in the learned potential PET-OMat", "start_angstrom": {"symbols": ["Co", "Co", "Co", "Co", "Co", "Co", "Co", "Co", "Co", "Co", "Co", "Co", "Co", "Co", "Co", "Co", "Co", "Co", "Co", "Co", "Co", "Co", "Co", "Co", "Co", "Co", "Co", "Co", "Co", "Co", "Co", "Co", "Co", "Co", "Co", "Co", "Co", "Co", "Co", "Co", "Co", "Co", "Co", "Co", "Co", "Co", "Co", "Co", "Co", "Co", "Co", "Co", "Co", "Co", "Co", "Co", "Co", "Co", "Co", "Co", "Co", "Co", "Co", "Co", "Co", "Co", "Co", "Co", "Co", "Co", "Co", "Co", "Co", "Co", "Co", "Co", "Co", "Co", "Co", "Co", "Co", "Co", "Co", "Co"], "cell": [[6.178, 2.140122, 0.0], [1.2356, 6.420366, 0.0], [1.2356, -3.56687, 24.167073]], "positions": [[3.109958, 3.232717, 21.205928], [8.099019, 4.728176, 19.216501], [3.102737, -1.06841, 21.168282], [1.842533, -1.735277, 19.167559], [4.30839, 1.082923, 21.205928], [3.066512, 0.329176, 19.167559], [5.570951, 3.195693, 21.205928], [4.329766, 2.503778, 19.193029], [5.565366, -1.063092, 21.180393], [5.607125, 4.547676, 19.216501], [6.792076, 1.072266, 21.168282], [5.461155, 0.375604, 19.216501], [8.036886, 3.227232, 21.168282], [6.844653, 2.497068, 19.167559], [0.62075, 0.366037, 1.018913], [8.038783, 4.641519, 23.182431], [1.853599, 2.504658, 1.017459], [1.856845, -1.771724, 23.183884], [3.093213, 4.64079, 1.018913], [3.09092, 0.359794, 23.183884], [4.332936, 6.784751, 1.018913], [4.329766, 2.503778, 23.198662], [4.329766, 2.503778, 1.002681], [4.326596, -1.777195, 23.182431], [5.568612, 4.647761, 1.017459], [5.56632, 0.366766, 23.182431], [6.802687, 6.77928, 1.017459], [6.805933, 2.502897, 23.183884], [0.560513, 0.27938, 4.984842], [5.549575, 1.774838, 2.995415], [1.814879, 2.510487, 5.033784], [0.622646, 1.780323, 3.033061], [3.198378, 4.631952, 4.984842], [1.867456, 3.935289, 3.033061], [3.052408, 0.459879, 4.984842], [3.094166, 6.070648, 3.02095], [4.329766, 2.503778, 5.008314], [3.088582, 1.811862, 2.995415], [5.593021, 4.678379, 5.033784], [4.351142, 3.924633, 2.995415], [6.816999, 6.742833, 5.033784], [5.556796, 6.075965, 3.033061], [1.35106, -1.677017, 15.078952], [6.196111, 0.234161, 17.068379], [4.862754, 3.838095, 15.116598], [3.460077, 3.582513, 17.117321], [7.140845, 2.893567, 15.078952], [5.698824, 2.717583, 17.117321], [3.261794, -0.125582, 15.078952], [1.858566, -0.349718, 17.091851], [6.800966, 5.357274, 15.104486], [4.126539, -1.165478, 17.068379], [2.90772, 2.2982, 15.116598], [7.609048, 4.162406, 17.068379], [5.218825, 1.375039, 15.116598], [3.830398, 1.211237, 17.117321], [2.564355, 4.742569, 11.098894], [6.095178, 0.264987, 13.102449], [4.855951, 3.824851, 11.100347], [3.448776, 3.620003, 13.100996], [7.151322, 2.913273, 11.098894], [5.736941, 2.708625, 13.100996], [3.273622, -0.144509, 11.098894], [1.858566, -0.349718, 13.086218], [6.800966, 5.357274, 11.115126], [5.38591, 5.152064, 13.102449], [2.922591, 2.298931, 11.100347], [1.508211, 2.094282, 13.102449], [5.210756, 1.387552, 11.100347], [3.803581, 1.182705, 13.100996], [2.463421, 4.773394, 7.132964], [7.308473, 6.684573, 9.122391], [4.829134, 3.796319, 7.084023], [3.440708, 3.632517, 9.084745], [1.050484, 0.84515, 7.132964], [5.751812, 2.709356, 9.084745], [4.532993, 6.173033, 7.132964], [1.858566, -0.349718, 9.096857], [6.800966, 5.357274, 7.109492], [5.397738, 5.133138, 9.122391], [2.960709, 2.289972, 7.084023], [1.518688, 2.113989, 9.122391], [5.199456, 1.425042, 7.084023], [3.796779, 1.169461, 9.084745]]}, "relaxed_by_dft_angstrom": {"symbols": ["Co", "Co", "Co", "Co", "Co", "Co", "Co", "Co", "Co", "Co", "Co", "Co", "Co", "Co", "Co", "Co", "Co", "Co", "Co", "Co", "Co", "Co", "Co", "Co", "Co", "Co", "Co", "Co", "Co", "Co", "Co", "Co", "Co", "Co", "Co", "Co", "Co", "Co", "Co", "Co", "Co", "Co", "Co", "Co", "Co", "Co", "Co", "Co", "Co", "Co", "Co", "Co", "Co", "Co", "Co", "Co", "Co", "Co", "Co", "Co", "Co", "Co", "Co", "Co", "Co", "Co", "Co", "Co", "Co", "Co", "Co", "Co", "Co", "Co", "Co", "Co", "Co", "Co", "Co", "Co", "Co", "Co", "Co", "Co"], "cell": [[6.178, 2.140122, 0.0], [1.2356, 6.420366, 0.0], [1.2356, -3.56687, 24.167073]], "positions": [[3.113488, 3.237392, 21.178122], [8.104955, 4.732617, 19.207993], [3.109112, -1.064983, 21.14821], [1.845696, -1.74068, 19.164713], [4.302576, 1.083643, 21.178122], [3.06961, 0.334617, 19.164713], [5.573234, 3.190298, 21.178122], [4.329766, 2.503778, 19.206269], [5.565366, -1.063092, 21.175832], [5.608003, 4.540315, 19.207993], [6.791856, 1.065032, 21.14821], [5.454341, 0.378523, 19.207993], [8.030731, 3.231041, 21.14821], [6.838393, 2.497031, 19.164713], [0.619379, 0.366729, 1.002921], [8.040153, 4.640826, 23.198422], [1.853692, 2.502887, 0.995248], [1.855358, -1.77269, 23.206095], [3.093298, 4.639257, 1.002921], [3.0925, 0.358989, 23.206095], [4.334221, 6.785591, 1.002921], [4.329766, 2.503778, 23.218346], [4.329766, 2.503778, 0.982997], [4.325311, -1.778036, 23.198422], [5.567032, 4.648567, 0.995248], [5.566234, 0.368299, 23.198422], [6.804175, 6.780246, 0.995248], [6.805841, 2.504668, 23.206095], [0.554578, 0.274939, 4.99335], [5.546044, 1.770163, 3.023222], [1.821139, 2.510525, 5.03663], [0.628802, 1.776515, 3.053133], [3.205192, 4.629032, 4.99335], [1.867677, 3.942524, 3.053133], [3.051529, 0.467241, 4.99335], [3.094166, 6.070648, 3.025511], [4.329766, 2.503778, 4.995074], [3.086298, 1.817257, 3.023222], [5.589923, 4.672939, 5.03663], [4.356956, 3.923913, 3.023222], [6.813837, 6.748235, 5.03663], [5.55042, 6.072539, 3.053133], [1.356725, -1.678507, 15.106758], [6.203522, 0.234343, 17.076887], [4.869883, 3.839346, 15.13667], [3.459219, 3.588715, 17.120167], [7.136722, 2.889405, 15.106758], [5.704623, 2.715225, 17.120167], [3.260251, -0.119931, 15.106758], [1.858566, -0.349718, 17.078611], [6.800966, 5.357274, 15.109048], [4.122676, -1.15915, 17.076887], [2.903072, 2.303748, 15.13667], [7.6055, 4.155896, 17.076887], [5.216344, 1.368239, 15.13667], [3.825457, 1.207394, 17.120167], [2.563706, 4.741177, 11.114885], [6.095826, 0.266379, 13.086458], [4.854928, 3.8263, 11.122559], [3.44701, 3.619842, 13.078785], [7.15044, 2.914531, 11.114885], [5.737685, 2.710235, 13.078785], [3.275152, -0.144374, 11.114885], [1.858566, -0.349718, 13.066533], [6.800966, 5.357274, 11.13481], [5.384381, 5.15193, 13.086458], [2.921848, 2.29732, 11.122559], [1.509092, 2.093025, 13.086458], [5.212523, 1.387713, 11.122559], [3.804604, 1.181256, 13.078785], [2.45601, 4.773212, 7.124457], [7.302807, 6.686062, 9.094585], [4.834076, 3.800162, 7.081176], [3.443188, 3.639317, 9.064674], [1.054032, 0.851659, 7.124457], [5.756461, 2.703808, 9.064674], [4.536856, 6.166706, 7.124457], [1.858566, -0.349718, 9.092295], [6.800966, 5.357274, 7.122733], [5.399281, 5.127486, 9.094585], [2.95491, 2.292331, 7.081176], [1.52281, 2.118151, 9.094585], [5.200313, 1.418841, 7.081176], [3.78965, 1.168209, 9.064674]]}}, {"cell": "Σ7(0001) twist boundary with one Sc", "site": "in place of one Co, 0.4 Å from site 1, with like sites only 2.26 Å apart, 10 neighbours at 2.38–2.68 Å and the next at 3.09, -0.3 µB", "energy_from_the_grain_eV": -0.611, "dft_version": "0.2.0", "k_mesh": [5, 5, 2], "energy_eV": -428055.3135420859, "stress_GPa": [[-2.9368, 0.0027, 0.0295], [0.0027, -2.9279, 0.0003], [0.0295, 0.0003, -5.111]], "total_site_moment_bohr_magnetons": 156.29, "start_made_by": "relaxation in the learned potential PET-OMat", "start_angstrom": {"symbols": ["Co", "Co", "Co", "Co", "Co", "Co", "Co", "Co", "Co", "Co", "Co", "Co", "Co", "Co", "Co", "Co", "Co", "Co", "Co", "Co", "Co", "Co", "Co", "Co", "Co", "Co", "Co", "Co", "Sc", "Co", "Co", "Co", "Co", "Co", "Co", "Co", "Co", "Co", "Co", "Co", "Co", "Co", "Co", "Co", "Co", "Co", "Co", "Co", "Co", "Co", "Co", "Co", "Co", "Co", "Co", "Co", "Co", "Co", "Co", "Co", "Co", "Co", "Co", "Co", "Co", "Co", "Co", "Co", "Co", "Co", "Co", "Co", "Co", "Co", "Co", "Co", "Co", "Co", "Co", "Co", "Co", "Co", "Co", "Co"], "cell": [[6.178, 2.140122, 0.0], [1.2356, 6.420366, 0.0], [1.2356, -3.56687, 24.167073]], "positions": [[3.276505, 3.426428, 21.165155], [8.2381, 4.888306, 19.167481], [3.292253, -0.875368, 21.158006], [2.062769, -1.609487, 19.173145], [4.478724, 1.281332, 21.150272], [3.206061, 0.491418, 19.213345], [5.739549, 3.402302, 21.140983], [4.469556, 2.705241, 19.18923], [5.755307, -0.837163, 21.17352], [5.851317, 4.821653, 19.207681], [6.995182, 1.275442, 21.148717], [5.701103, 0.672949, 19.207681], [8.200498, 3.438575, 21.148717], [6.973511, 2.708339, 19.164429], [0.800403, 0.56895, 0.991204], [8.218452, 4.848044, 23.186729], [2.036951, 2.713748, 0.960377], [2.035237, -1.574425, 23.192948], [3.279499, 4.843847, 0.966596], [3.271141, 0.565938, 23.181952], [4.512405, 6.992738, 0.964655], [4.507517, 2.709742, 23.190421], [4.50265, 2.704365, 0.962904], [4.510307, -1.574902, 23.175733], [5.738486, 4.849875, 0.958436], [5.744482, 0.573504, 23.175733], [6.982823, 6.985749, 0.958436], [6.979681, 2.71015, 23.181312], [0.795839, 0.563816, 5.205302], [5.715333, 1.972892, 2.982981], [2.046398, 2.818308, 4.981177], [0.805482, 2.021836, 2.975247], [3.373574, 4.788248, 4.986842], [2.055951, 4.182161, 2.996442], [3.375847, 0.622939, 4.993244], [3.300732, 6.262052, 2.959733], [4.412028, 2.655829, 4.965093], [3.227048, 1.9964, 3.004176], [5.648223, 4.909251, 4.987579], [4.539675, 4.098613, 3.004176], [6.965711, 6.880514, 4.987579], [5.737797, 6.271823, 2.986442], [1.173505, -1.870572, 15.154769], [5.962812, -0.044014, 17.087975], [4.693073, 3.611281, 15.147036], [3.27212, 3.427958, 17.13029], [6.975652, 2.704218, 15.123653], [5.609403, 2.484725, 17.120207], [3.092295, -0.319017, 15.144864], [1.681506, -0.512894, 17.104123], [6.607038, 5.13983, 15.121617], [3.868698, -1.442235, 17.087975], [2.724892, 2.1095, 15.147036], [7.472664, 4.004317, 17.125872], [5.057963, 1.163056, 15.137131], [3.692815, 1.053571, 17.08231], [2.377439, 4.518316, 11.15492], [5.924539, 0.057732, 13.121677], [4.670251, 3.64922, 11.161141], [3.271209, 3.421593, 13.112838], [6.978892, 2.709637, 11.158568], [5.56448, 2.508435, 13.097265], [3.110784, -0.345238, 11.161564], [1.684344, -0.55729, 13.099792], [6.617262, 5.163533, 11.165257], [5.209452, 4.948688, 13.121677], [2.768818, 2.096173, 11.161141], [1.336123, 1.894103, 13.103485], [5.03657, 1.167021, 11.167785], [3.627472, 0.978409, 13.115457], [2.333681, 4.553414, 7.064851], [7.136181, 6.507906, 9.076591], [4.724063, 3.666708, 7.070515], [3.275455, 3.428555, 9.056674], [0.805323, 0.574767, 7.515541], [5.49528, 2.493349, 9.196727], [4.294376, 6.014916, 7.069361], [1.727763, -0.616637, 9.21224], [6.69098, 5.143347, 7.09111], [5.247078, 4.943594, 9.076591], [2.752912, 2.051165, 7.070515], [1.369051, 1.966799, 9.188993], [5.016282, 1.23459, 7.075025], [3.60241, 0.948469, 9.084325]]}, "relaxed_by_dft_angstrom": {"symbols": ["Co", "Co", "Co", "Co", "Co", "Co", "Co", "Co", "Co", "Co", "Co", "Co", "Co", "Co", "Co", "Co", "Co", "Co", "Co", "Co", "Co", "Co", "Co", "Co", "Co", "Co", "Co", "Co", "Sc", "Co", "Co", "Co", "Co", "Co", "Co", "Co", "Co", "Co", "Co", "Co", "Co", "Co", "Co", "Co", "Co", "Co", "Co", "Co", "Co", "Co", "Co", "Co", "Co", "Co", "Co", "Co", "Co", "Co", "Co", "Co", "Co", "Co", "Co", "Co", "Co", "Co", "Co", "Co", "Co", "Co", "Co", "Co", "Co", "Co", "Co", "Co", "Co", "Co", "Co", "Co", "Co", "Co", "Co", "Co"], "cell": [[6.178, 2.140122, 0.0], [1.2356, 6.420366, 0.0], [1.2356, -3.56687, 24.167073]], "positions": [[3.270593, 3.420054, 21.166542], [8.241132, 4.883415, 19.163473], [3.285544, -0.877877, 21.171513], [2.052113, -1.615783, 19.159987], [4.484612, 1.274777, 21.173505], [3.202403, 0.477259, 19.209093], [5.729148, 3.400012, 21.158949], [4.460157, 2.710737, 19.164103], [5.748704, -0.840424, 21.171075], [5.852407, 4.828871, 19.208886], [7.000811, 1.278166, 21.157093], [5.699266, 0.669249, 19.211325], [8.203114, 3.439797, 21.157397], [6.979003, 2.705312, 19.186742], [0.799863, 0.566746, 1.019673], [8.215726, 4.844659, 23.185432], [2.037567, 2.71226, 0.97452], [2.032775, -1.575728, 23.185497], [3.275167, 4.842244, 0.973722], [3.267837, 0.563588, 23.15922], [4.513896, 6.993198, 0.970923], [4.505936, 2.709199, 23.185662], [4.500994, 2.705358, 0.973832], [4.509258, -1.575166, 23.159425], [5.733755, 4.849528, 0.970923], [5.741369, 0.569275, 23.159202], [6.979953, 6.97771, 0.971108], [6.977525, 2.705728, 23.177245], [0.803787, 0.570071, 5.184315], [5.70155, 1.97397, 2.94554], [2.043489, 2.819728, 4.995139], [0.804362, 2.042208, 2.946446], [3.366861, 4.789804, 4.994396], [2.061767, 4.193687, 2.997697], [3.377535, 0.608267, 4.991733], [3.31169, 6.248073, 2.946103], [4.412529, 2.658949, 4.993264], [3.20841, 1.985944, 2.998807], [5.660938, 4.918677, 4.989676], [4.546663, 4.083786, 2.998397], [6.963911, 6.882214, 4.987509], [5.743376, 6.274602, 2.979585], [1.173306, -1.859721, 15.14074], [5.954817, -0.045167, 17.086969], [4.692189, 3.606332, 15.142676], [3.275925, 3.422816, 17.109945], [6.981401, 2.710995, 15.118225], [5.613814, 2.49538, 17.130878], [3.099342, -0.319841, 15.124499], [1.675258, -0.504583, 17.126873], [6.606452, 5.144315, 15.126728], [3.873493, -1.439736, 17.084409], [2.724795, 2.1055, 15.142175], [7.477476, 4.002369, 17.127179], [5.063491, 1.168649, 15.126886], [3.705451, 1.057653, 17.086892], [2.373578, 4.518022, 11.147482], [5.924421, 0.059074, 13.131696], [4.673053, 3.655748, 11.146709], [3.275188, 3.423973, 13.125132], [6.981041, 2.710288, 11.143437], [5.562032, 2.512558, 13.098344], [3.106391, -0.328541, 11.159135], [1.684498, -0.559876, 13.098277], [6.608008, 5.154212, 11.159278], [5.213519, 4.951721, 13.131601], [2.77658, 2.096151, 11.14675], [1.342202, 1.898571, 13.098285], [5.051148, 1.165113, 11.158443], [3.62879, 0.981179, 13.131498], [2.33877, 4.554505, 7.063856], [7.137, 6.523819, 9.085112], [4.72139, 3.661375, 7.067111], [3.272891, 3.422476, 9.038687], [0.801678, 0.566846, 7.564823], [5.472004, 2.496729, 9.216005], [4.29333, 6.015191, 7.067831], [1.740123, -0.630566, 9.215976], [6.693218, 5.147751, 7.068548], [5.262313, 4.946632, 9.085883], [2.75651, 2.045215, 7.068578], [1.371344, 1.980286, 9.217356], [5.008911, 1.239984, 7.066516], [3.598377, 0.937432, 9.086202]]}}], "run_times": ["r²SCAN lattice constants in the DFT code (2 atoms): 114 s on 16 vCPUs (AMD EPYC).", "r²SCAN equation of state in the DFT code (2 atoms): 35 s on 16 vCPUs (AMD EPYC).", "vibrations with the learned potential PET-OMat (96 atoms): 72 s on 16 vCPUs (AMD EPYC).", "search for sites, and vibrations, with the learned potential PET-OMat, 4 runs (80 to 96 atoms): 72 to 194 s each on 16 vCPUs (AMD EPYC, Intel Xeon).", "r²SCAN relaxation, 11 runs (80 to 96 atoms): 153 to 3,764 s each on 60 vCPUs (AMD EPYC).", "search for the boundary's structure with the learned potential PET-OMat, 3 runs (80 to 96 atoms): 78 to 117 s each on 16 vCPUs (Intel Xeon).", "r²SCAN relaxation (84 atoms): 2,105 s on 16 vCPUs (Intel Xeon)."]}